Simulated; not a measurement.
{"material": "B in Al at 600 K", "family": "solutes at the grain boundaries of a chip's metals", "design": {"metal": "Al", "solute": "B", "kelvin": 600}, "subject": "A solute's segregation to high-angle grain boundaries of a metal", "method": "The DFT code: r²SCAN with PAW at 420 eV and Gaussian smearing of 0.2 eV, extrapolated to none, with spin where the host is Ni, and a starting spin on solutes that may keep one. One solute lies in a cube of 108 atoms, or at one of three high-angle boundaries in a periodic bicrystal of 88 to 100. The learned potential PET-OMat (or PET-MAD, for O and F in Ni) picks up to four sites at each, and DFT relaxes them. The boundaries' widths, the harmonic vibrations and the thermal expansion come from such a potential. White and Coghlan's isotherm combines the sites. Each energy is corrected, from DFT's stress, for the strain that the cell would release if the grain could swell or the boundary widen. The boundary's stiffness is the potential's.", "check_against_measurements": {"summary": "Fourteen pairs, eleven in Cu or Ni and one each in Al, Pt and Nb, were compared with tracer diffusion, Auger spectra, microanalysis and boundary energies (among them Divinski and co-workers' on Ag, Bi, Ge and Ni in Cu), whose methods can differ by 0.3 eV, and by 0.9 for Fe in Cu. The change between two solutes, which was tested only in Cu and Ni, was 0.28 eV off, against 0.46 for predicting no change (in Cu alone, 0.27 against 0.34), with 17 of 18 large changes in the right direction, and our values were on average 0.2 eV too strong, and up to 0.5, or 0.7 for Co in Nb, a metal that isn't offered because one of our boundaries in it is unsound. The measured values were about 0.6 of ours, so the error grows with the strength, and none stronger than −1.1 eV was checked outside Fe. In Fe, which isn't offered, ten pairs did worse than predicting no change (0.55 against 0.35). Six more pairs, whose measurements are probably only bounds, came out 0.2 to 0.7 eV stronger than those, and nothing checks a solute in Ag, the deepest site or the added volume. The clean boundaries' energies, which the reports print, failed a check against hot metals (0.92 J/m² in Cu, against 0.63).", "properties": {"free energy of segregation to the boundaries": {"bar": "missed, with an error in a change of 0.28 eV on the fourteen pairs that we picked after seeing the measurements and before calculating, which is just at the bar and beats the 0.46 of predicting no change, and of 0.47 eV, with 12 of 18 large changes in the right direction, under the rules as first written, where predicting no change gives 0.39", "least_change_taken_as_resolved": "0.55 eV"}}, "failed": {"a clean boundary's energy": "an error in a change of 0.60 in the logarithm, against a bar of 0.30 and 0.50 for predicting no change"}}, "limits": "Three ordered boundaries stand for a polycrystal's. The sites fill independently, so solutes neither attract nor repel one another, beyond their own images 7 to 10 Å away. Whether the solute would dissolve or precipitate isn't tested. A site is set aside if the boundary rebuilds around it and stays so without the solute. In the small cell one grain can slide about 1 Å towards a solute. Such sites are kept, and their number is rough. A solute with no preference comes out near −0.05 eV, since the sites that are counted can make several monolayers. A solute with spin starts from one state in each cell, and no lower one is sought. In test cells of non-magnetic metals, of which only Cu's had a grain boundary, other starts lowered none by more than 0.13 eV, except Co in Au (0.7 eV).", "values": [{"property": "volume that one dissolved atom adds", "value": 10.826, "unit": "Å³"}, {"property": "free energy of segregation to the boundaries", "value": -0.772, "unit": "eV"}, {"property": "segregation energy at the deepest site that was calculated", "value": -1.064, "unit": "eV"}], "free_energy_of_segregation_eV_by_kelvin": {"400": -0.786, "500": -0.78, "600": -0.772, "700": -0.764, "800": -0.758, "900": -0.754}, "report": "Al is fcc here, with a = 3.993 Å and a bulk modulus of 92 GPa.\nIn the grain, B (interstitial, 6 neighbours at 2.12 Å and the next at 3.52) changes the volume by +10.83 Å³, or +68% of one Al atom's. The learned potential PET-OMat relaxed that cell, and r²SCAN's forces on it were too small to ask for a further step.\nThe energy to move one B from the grain to each site, without vibrations, so that a negative one attracts it. The learned potential PET-OMat picked and first relaxed these sites, and r²SCAN in the DFT code relaxed them further wherever its forces asked for that. A site's number names a place in that clean boundary, and is the same for every solute in this metal. Its count can take in other sites that are nearly alike.\n  Σ5(210) tilt, clean 0.66 J/m² at 0 K:\n    -1.06 eV, counted as 5.6 sites/nm² (interstitial, 6 neighbours at 2.17–2.23 Å and the next at 3.65)\n    -0.75 eV, counted as 5.6 sites/nm² (interstitial, 9 neighbours at 2.27–2.86 Å and the next at 3.37)\n    -0.57 eV, counted as 11.2 sites/nm² (interstitial, 6 neighbours at 2.14–2.28 Å and the next at 3.36)\n    -0.45 eV, counted as 11.2 sites/nm² (in place of one Al, 0.5 Å from site 1, with like sites only 2.54 Å apart, 7 neighbours at 2.23–2.39 Å and the next at 3.40)\n  Σ9(221) tilt, clean 0.61 J/m² at 0 K:\n    -0.81 eV, counted as 8.4 sites/nm² (interstitial, with like sites only 2.81 Å apart, 6 neighbours at 2.20–2.31 Å and the next at 3.16)\n    -0.70 eV, counted as 8.4 sites/nm² (interstitial, with like sites only 2.81 Å apart, 7 neighbours at 2.16–2.46 Å and the next at 3.53)\n    -0.42 eV, counted as 4.2 sites/nm² (interstitial, with like sites only 2.81 Å apart, 6 neighbours at 2.17–2.28 Å and the next at 3.25)\n    -0.21 eV, counted as 4.2 sites/nm² (in place of one Al, 0.8 Å from site 2, with like sites only 2.82 Å apart, 7 neighbours at 2.23–2.38 Å and the next at 3.35)\n  Σ5(100) twist, clean 0.49 J/m² at 0 K:\n    -0.65 eV, counted as 10.0 sites/nm² (interstitial, with like sites only 2.52 Å apart, 7 neighbours at 2.15–2.65 Å and the next at 3.36)\n    -0.51 eV, counted as 5.0 sites/nm² (interstitial, 6 neighbours at 2.12–2.21 Å and the next at 3.61)\n    -0.22 eV, counted as 20.1 sites/nm² (in place of one Al, 0.7 Å from site 1, with like sites only 2.62 Å apart, 9 neighbours at 2.30–2.65 Å and the next at 3.53)\n    -0.15 eV, counted as 10.0 sites/nm² (interstitial, with like sites only 2.83 Å apart, 6 neighbours at 2.12–2.14 Å and the next at 3.48)\nTo the three boundaries together, at 600 K and a quarter of a monolayer, the free energy of segregation is -0.77 eV. It would be -0.78 without the vibrations and thermal expansion, which are the learned potential's, on the structures that it relaxed.", "cells": [{"cell": "clean grain", "dft_version": "0.2.0", "k_mesh": [8, 8, 8], "energy_eV": -58364.29508489518, "stress_GPa": [[-0.036, 0.0, -0.0], [0.0, -0.036, 0.0], [-0.0, 0.0, -0.036]], "total_site_moment_bohr_magnetons": 0.0, "start_made_by": "the ideal lattice", "start_angstrom": {"symbols": ["Al", "Al", "Al", "Al", "Al", "Al", "Al", "Al", "Al", "Al", "Al", "Al", "Al", "Al", "Al", "Al", "Al", "Al", "Al", "Al", "Al", "Al", "Al", "Al", "Al", "Al", "Al", "Al", "Al", "Al", "Al", "Al", "Al", "Al", "Al", "Al", "Al", "Al", "Al", "Al", "Al", "Al", "Al", "Al", "Al", "Al", "Al", "Al", "Al", "Al", "Al", "Al", "Al", "Al", "Al", "Al", "Al", "Al", "Al", "Al", "Al", "Al", "Al", "Al", "Al", "Al", "Al", "Al", "Al", "Al", "Al", "Al", "Al", "Al", "Al", "Al", "Al", "Al", "Al", "Al", "Al", "Al", "Al", "Al", "Al", "Al", "Al", "Al", "Al", "Al", "Al", "Al", "Al", "Al", "Al", "Al", "Al", "Al", "Al", "Al", "Al", "Al", "Al", "Al", "Al", "Al", "Al", "Al"], "cell": [[11.9796, 0.0, 0.0], [0.0, 11.9796, 0.0], [0.0, 0.0, 11.9796]], "positions": [[0.0, 0.0, 0.0], [0.0, 1.9966, 1.9966], [1.9966, 0.0, 1.9966], [1.9966, 1.9966, 0.0], [0.0, 0.0, 3.9932], [0.0, 1.9966, 5.9898], [1.9966, 0.0, 5.9898], [1.9966, 1.9966, 3.9932], [0.0, 0.0, 7.9864], [0.0, 1.9966, 9.983], [1.9966, 0.0, 9.983], [1.9966, 1.9966, 7.9864], [0.0, 3.9932, 0.0], [0.0, 5.9898, 1.9966], [1.9966, 3.9932, 1.9966], [1.9966, 5.9898, 0.0], [0.0, 3.9932, 3.9932], [0.0, 5.9898, 5.9898], [1.9966, 3.9932, 5.9898], [1.9966, 5.9898, 3.9932], [0.0, 3.9932, 7.9864], [0.0, 5.9898, 9.983], [1.9966, 3.9932, 9.983], [1.9966, 5.9898, 7.9864], [0.0, 7.9864, 0.0], [0.0, 9.983, 1.9966], [1.9966, 7.9864, 1.9966], [1.9966, 9.983, 0.0], [0.0, 7.9864, 3.9932], [0.0, 9.983, 5.9898], [1.9966, 7.9864, 5.9898], [1.9966, 9.983, 3.9932], [0.0, 7.9864, 7.9864], [0.0, 9.983, 9.983], [1.9966, 7.9864, 9.983], [1.9966, 9.983, 7.9864], [3.9932, 0.0, 0.0], [3.9932, 1.9966, 1.9966], [5.9898, 0.0, 1.9966], [5.9898, 1.9966, 0.0], [3.9932, 0.0, 3.9932], [3.9932, 1.9966, 5.9898], [5.9898, 0.0, 5.9898], [5.9898, 1.9966, 3.9932], [3.9932, 0.0, 7.9864], [3.9932, 1.9966, 9.983], [5.9898, 0.0, 9.983], [5.9898, 1.9966, 7.9864], [3.9932, 3.9932, 0.0], [3.9932, 5.9898, 1.9966], [5.9898, 3.9932, 1.9966], [5.9898, 5.9898, 0.0], [3.9932, 3.9932, 3.9932], [3.9932, 5.9898, 5.9898], [5.9898, 3.9932, 5.9898], [5.9898, 5.9898, 3.9932], [3.9932, 3.9932, 7.9864], [3.9932, 5.9898, 9.983], [5.9898, 3.9932, 9.983], [5.9898, 5.9898, 7.9864], [3.9932, 7.9864, 0.0], [3.9932, 9.983, 1.9966], [5.9898, 7.9864, 1.9966], [5.9898, 9.983, 0.0], [3.9932, 7.9864, 3.9932], [3.9932, 9.983, 5.9898], [5.9898, 7.9864, 5.9898], [5.9898, 9.983, 3.9932], [3.9932, 7.9864, 7.9864], [3.9932, 9.983, 9.983], [5.9898, 7.9864, 9.983], [5.9898, 9.983, 7.9864], [7.9864, 0.0, 0.0], [7.9864, 1.9966, 1.9966], [9.983, 0.0, 1.9966], [9.983, 1.9966, 0.0], [7.9864, 0.0, 3.9932], [7.9864, 1.9966, 5.9898], [9.983, 0.0, 5.9898], [9.983, 1.9966, 3.9932], [7.9864, 0.0, 7.9864], [7.9864, 1.9966, 9.983], [9.983, 0.0, 9.983], [9.983, 1.9966, 7.9864], [7.9864, 3.9932, 0.0], [7.9864, 5.9898, 1.9966], [9.983, 3.9932, 1.9966], [9.983, 5.9898, 0.0], [7.9864, 3.9932, 3.9932], [7.9864, 5.9898, 5.9898], [9.983, 3.9932, 5.9898], [9.983, 5.9898, 3.9932], [7.9864, 3.9932, 7.9864], [7.9864, 5.9898, 9.983], [9.983, 3.9932, 9.983], [9.983, 5.9898, 7.9864], [7.9864, 7.9864, 0.0], [7.9864, 9.983, 1.9966], [9.983, 7.9864, 1.9966], [9.983, 9.983, 0.0], [7.9864, 7.9864, 3.9932], [7.9864, 9.983, 5.9898], [9.983, 7.9864, 5.9898], [9.983, 9.983, 3.9932], [7.9864, 7.9864, 7.9864], [7.9864, 9.983, 9.983], [9.983, 7.9864, 9.983], [9.983, 9.983, 7.9864]]}, "relaxed_by_dft_angstrom": {"symbols": ["Al", "Al", "Al", "Al", "Al", "Al", "Al", "Al", "Al", "Al", "Al", "Al", "Al", "Al", "Al", "Al", "Al", "Al", "Al", "Al", "Al", "Al", "Al", "Al", "Al", "Al", "Al", "Al", "Al", "Al", "Al", "Al", "Al", "Al", "Al", "Al", "Al", "Al", "Al", "Al", "Al", "Al", "Al", "Al", "Al", "Al", "Al", "Al", "Al", "Al", "Al", "Al", "Al", "Al", "Al", "Al", "Al", "Al", "Al", "Al", "Al", "Al", "Al", "Al", "Al", "Al", "Al", "Al", "Al", "Al", "Al", "Al", "Al", "Al", "Al", "Al", "Al", "Al", "Al", "Al", "Al", "Al", "Al", "Al", "Al", "Al", "Al", "Al", "Al", "Al", "Al", "Al", "Al", "Al", "Al", "Al", "Al", "Al", "Al", "Al", "Al", "Al", "Al", "Al", "Al", "Al", "Al", "Al"], "cell": [[11.9796, 0.0, 0.0], [0.0, 11.9796, 0.0], [0.0, 0.0, 11.9796]], "positions": [[0.0, 0.0, -0.0], [0.0, 1.9966, 1.9966], [1.9966, 0.0, 1.9966], [1.9966, 1.9966, -0.0], [0.0, 0.0, 3.9932], [0.0, 1.9966, 5.9898], [1.9966, 0.0, 5.9898], [1.9966, 1.9966, 3.9932], [0.0, 0.0, 7.9864], [0.0, 1.9966, 9.983], [1.9966, 0.0, 9.983], [1.9966, 1.9966, 7.9864], [0.0, 3.9932, -0.0], [0.0, 5.9898, 1.9966], [1.9966, 3.9932, 1.9966], [1.9966, 5.9898, -0.0], [0.0, 3.9932, 3.9932], [0.0, 5.9898, 5.9898], [1.9966, 3.9932, 5.9898], [1.9966, 5.9898, 3.9932], [0.0, 3.9932, 7.9864], [0.0, 5.9898, 9.983], [1.9966, 3.9932, 9.983], [1.9966, 5.9898, 7.9864], [0.0, 7.9864, -0.0], [0.0, 9.983, 1.9966], [1.9966, 7.9864, 1.9966], [1.9966, 9.983, -0.0], [0.0, 7.9864, 3.9932], [0.0, 9.983, 5.9898], [1.9966, 7.9864, 5.9898], [1.9966, 9.983, 3.9932], [0.0, 7.9864, 7.9864], [0.0, 9.983, 9.983], [1.9966, 7.9864, 9.983], [1.9966, 9.983, 7.9864], [3.9932, 0.0, -0.0], [3.9932, 1.9966, 1.9966], [5.9898, 0.0, 1.9966], [5.9898, 1.9966, -0.0], [3.9932, 0.0, 3.9932], [3.9932, 1.9966, 5.9898], [5.9898, 0.0, 5.9898], [5.9898, 1.9966, 3.9932], [3.9932, 0.0, 7.9864], [3.9932, 1.9966, 9.983], [5.9898, 0.0, 9.983], [5.9898, 1.9966, 7.9864], [3.9932, 3.9932, -0.0], [3.9932, 5.9898, 1.9966], [5.9898, 3.9932, 1.9966], [5.9898, 5.9898, -0.0], [3.9932, 3.9932, 3.9932], [3.9932, 5.9898, 5.9898], [5.9898, 3.9932, 5.9898], [5.9898, 5.9898, 3.9932], [3.9932, 3.9932, 7.9864], [3.9932, 5.9898, 9.983], [5.9898, 3.9932, 9.983], [5.9898, 5.9898, 7.9864], [3.9932, 7.9864, -0.0], [3.9932, 9.983, 1.9966], [5.9898, 7.9864, 1.9966], [5.9898, 9.983, -0.0], [3.9932, 7.9864, 3.9932], [3.9932, 9.983, 5.9898], [5.9898, 7.9864, 5.9898], [5.9898, 9.983, 3.9932], [3.9932, 7.9864, 7.9864], [3.9932, 9.983, 9.983], [5.9898, 7.9864, 9.983], [5.9898, 9.983, 7.9864], [7.9864, 0.0, -0.0], [7.9864, 1.9966, 1.9966], [9.983, 0.0, 1.9966], [9.983, 1.9966, -0.0], [7.9864, 0.0, 3.9932], [7.9864, 1.9966, 5.9898], [9.983, 0.0, 5.9898], [9.983, 1.9966, 3.9932], [7.9864, 0.0, 7.9864], [7.9864, 1.9966, 9.983], [9.983, 0.0, 9.983], [9.983, 1.9966, 7.9864], [7.9864, 3.9932, -0.0], [7.9864, 5.9898, 1.9966], [9.983, 3.9932, 1.9966], [9.983, 5.9898, -0.0], [7.9864, 3.9932, 3.9932], [7.9864, 5.9898, 5.9898], [9.983, 3.9932, 5.9898], [9.983, 5.9898, 3.9932], [7.9864, 3.9932, 7.9864], [7.9864, 5.9898, 9.983], [9.983, 3.9932, 9.983], [9.983, 5.9898, 7.9864], [7.9864, 7.9864, -0.0], [7.9864, 9.983, 1.9966], [9.983, 7.9864, 1.9966], [9.983, 9.983, -0.0], [7.9864, 7.9864, 3.9932], [7.9864, 9.983, 5.9898], [9.983, 7.9864, 5.9898], [9.983, 9.983, 3.9932], [7.9864, 7.9864, 7.9864], [7.9864, 9.983, 9.983], [9.983, 7.9864, 9.983], [9.983, 9.983, 7.9864]]}}, {"cell": "grain with one B", "site": "interstitial, 6 neighbours at 2.12 Å and the next at 3.52", "energy_from_the_grain_eV": 0.0, "k_mesh": [8, 8, 8], "energy_eV": -58519.3813728499, "stress_GPa": [[-0.6141, 0.0, -0.0], [0.0, -0.6141, -0.0], [-0.0, -0.0, -0.6141]], "total_site_moment_bohr_magnetons": 0.0, "start_made_by": "relaxation in the learned potential PET-OMat", "start_angstrom": {"symbols": ["Al", "Al", "Al", "Al", "Al", "Al", "Al", "Al", "Al", "Al", "Al", "Al", "Al", "Al", "Al", "Al", "Al", "Al", "Al", "Al", "Al", "Al", "Al", "Al", "Al", "Al", "Al", "Al", "Al", "Al", "Al", "Al", "Al", "Al", "Al", "Al", "Al", "Al", "Al", "Al", "Al", "Al", "Al", "Al", "Al", "Al", "Al", "Al", "Al", "Al", "Al", "Al", "Al", "Al", "Al", "Al", "Al", "Al", "Al", "Al", "Al", "Al", "Al", "Al", "Al", "Al", "Al", "Al", "Al", "Al", "Al", "Al", "Al", "Al", "Al", "Al", "Al", "Al", "Al", "Al", "Al", "Al", "Al", "Al", "Al", "Al", "Al", "Al", "Al", "Al", "Al", "Al", "Al", "Al", "Al", "Al", "Al", "Al", "Al", "Al", "Al", "Al", "Al", "Al", "Al", "Al", "Al", "Al", "B"], "cell": [[11.9796, 0.0, 0.0], [0.0, 11.9796, 0.0], [0.0, 0.0, 11.9796]], "positions": [[-0.1246, 0.002831, 0.005463], [-0.035312, 2.036101, 2.038734], [1.997959, 0.002831, 2.128022], [1.997959, 2.12539, 0.005463], [-0.016111, 0.002831, 4.006934], [0.001613, 1.999177, 5.995263], [1.997959, 0.002831, 5.995263], [1.997959, 2.016901, 4.006934], [-0.016111, 0.002831, 7.983592], [-0.035312, 2.036101, 9.951793], [1.997959, 0.002831, 9.862504], [1.997959, 2.016901, 7.983592], [-0.016111, 4.004302, 0.005463], [0.001613, 5.992631, 2.001809], [1.997959, 4.004302, 2.019533], [1.997959, 5.992631, 0.005463], [-0.000511, 4.004109, 4.006741], [-0.002253, 5.992631, 5.995263], [1.997959, 4.003852, 5.995263], [1.997959, 5.992631, 4.006485], [-0.000511, 4.004109, 7.983785], [0.001613, 5.992631, 9.988717], [1.997959, 4.004302, 9.970993], [1.997959, 5.992631, 7.984042], [-0.016111, 7.98096, 0.005463], [-0.035312, 9.949161, 2.038734], [1.997959, 7.98096, 2.019533], [1.997959, 9.859872, 0.005463], [-0.000511, 7.981153, 4.006741], [0.001613, 9.986085, 5.995263], [1.997959, 7.98141, 5.995263], [1.997959, 9.968361, 4.006934], [-0.000511, 7.981153, 7.983785], [-0.035312, 9.949161, 9.951793], [1.997959, 7.98096, 9.970993], [1.997959, 9.968361, 7.983592], [4.120518, 0.002831, 0.005463], [4.031229, 2.036101, 2.038734], [5.99943, 0.002831, 2.019533], [5.99943, 2.016901, 0.005463], [4.012029, 0.002831, 4.006934], [3.994305, 1.999177, 5.995263], [5.99898, 0.002831, 5.995263], [5.999237, 2.001301, 4.006741], [4.012029, 0.002831, 7.983592], [4.031229, 2.036101, 9.951793], [5.99943, 0.002831, 9.970993], [5.999237, 2.001301, 7.983785], [4.012029, 4.004302, 0.005463], [3.994305, 5.992631, 2.001809], [5.999237, 4.004109, 2.003934], [5.99898, 5.992631, 0.005463], [3.996429, 4.004109, 4.006741], [3.998171, 5.992631, 5.995263], [5.990921, 3.995793, 5.995263], [5.990921, 5.992631, 3.998425], [3.996429, 4.004109, 7.983785], [3.994305, 5.992631, 9.988717], [5.999237, 4.004109, 9.986593], [5.990921, 5.992631, 7.992101], [4.012029, 7.98096, 0.005463], [4.031229, 9.949161, 2.038734], [5.999237, 7.981153, 2.003934], [5.99943, 9.968361, 0.005463], [3.996429, 7.981153, 4.006741], [3.994305, 9.986085, 5.995263], [5.990921, 7.989469, 5.995263], [5.999237, 9.983961, 4.006741], [3.996429, 7.981153, 7.983785], [4.031229, 9.949161, 9.951793], [5.999237, 7.981153, 9.986593], [5.999237, 9.983961, 7.983785], [7.987759, 0.002831, 0.005463], [7.987759, 1.999177, 2.001809], [9.976088, 0.002831, 2.019533], [9.976088, 2.016901, 0.005463], [7.987759, 0.002831, 4.006485], [7.987759, 2.003043, 5.995263], [9.976538, 0.002831, 5.995263], [9.976281, 2.001301, 4.006741], [7.987759, 0.002831, 7.984042], [7.987759, 1.999177, 9.988717], [9.976088, 0.002831, 9.970993], [9.976281, 2.001301, 7.983785], [7.987759, 4.003852, 0.005463], [7.987759, 5.992631, 2.005675], [9.976281, 4.004109, 2.003934], [9.976538, 5.992631, 0.005463], [7.987759, 3.995793, 3.998425], [7.987759, 5.992631, 5.995263], [9.984597, 3.995793, 5.995263], [9.984597, 5.992631, 3.998425], [7.987759, 3.995793, 7.992101], [7.987759, 5.992631, 9.984851], [9.976281, 4.004109, 9.986593], [9.984597, 5.992631, 7.992101], [7.987759, 7.98141, 0.005463], [7.987759, 9.986085, 2.001809], [9.976281, 7.981153, 2.003934], [9.976088, 9.968361, 0.005463], [7.987759, 7.989469, 3.998425], [7.987759, 9.982219, 5.995263], [9.984597, 7.989469, 5.995263], [9.976281, 9.983961, 4.006741], [7.987759, 7.989469, 7.992101], [7.987759, 9.986085, 9.988717], [9.976281, 7.981153, 9.986593], [9.976281, 9.983961, 7.983785], [1.997959, 0.002831, 0.005463]]}, "relaxed_by_dft_angstrom": {"symbols": ["Al", "Al", "Al", "Al", "Al", "Al", "Al", "Al", "Al", "Al", "Al", "Al", "Al", "Al", "Al", "Al", "Al", "Al", "Al", "Al", "Al", "Al", "Al", "Al", "Al", "Al", "Al", "Al", "Al", "Al", "Al", "Al", "Al", "Al", "Al", "Al", "Al", "Al", "Al", "Al", "Al", "Al", "Al", "Al", "Al", "Al", "Al", "Al", "Al", "Al", "Al", "Al", "Al", "Al", "Al", "Al", "Al", "Al", "Al", "Al", "Al", "Al", "Al", "Al", "Al", "Al", "Al", "Al", "Al", "Al", "Al", "Al", "Al", "Al", "Al", "Al", "Al", "Al", "Al", "Al", "Al", "Al", "Al", "Al", "Al", "Al", "Al", "Al", "Al", "Al", "Al", "Al", "Al", "Al", "Al", "Al", "Al", "Al", "Al", "Al", "Al", "Al", "Al", "Al", "Al", "Al", "Al", "Al", "B"], "cell": [[11.9796, 0.0, 0.0], [0.0, 11.9796, 0.0], [0.0, 0.0, 11.9796]], "positions": [[-0.1246, 0.002831, 0.005463], [-0.035311, 2.036101, 2.038733], [1.997959, 0.002831, 2.128022], [1.997959, 2.12539, 0.005463], [-0.016111, 0.002831, 4.006934], [0.001613, 1.999177, 5.995263], [1.997959, 0.002831, 5.995263], [1.997959, 2.016901, 4.006934], [-0.016111, 0.002831, 7.983592], [-0.035311, 2.036101, 9.951793], [1.997959, 0.002831, 9.862504], [1.997959, 2.016901, 7.983592], [-0.016111, 4.004302, 0.005463], [0.001613, 5.992631, 2.001809], [1.997959, 4.004302, 2.019533], [1.997959, 5.992631, 0.005463], [-0.000511, 4.004109, 4.006741], [-0.002253, 5.992631, 5.995263], [1.997959, 4.003852, 5.995263], [1.997959, 5.992631, 4.006484], [-0.000511, 4.004109, 7.983785], [0.001613, 5.992631, 9.988717], [1.997959, 4.004302, 9.970993], [1.997959, 5.992631, 7.984042], [-0.016111, 7.98096, 0.005463], [-0.035311, 9.949161, 2.038733], [1.997959, 7.98096, 2.019533], [1.997959, 9.859872, 0.005463], [-0.000511, 7.981153, 4.006741], [0.001613, 9.986085, 5.995263], [1.997959, 7.98141, 5.995263], [1.997959, 9.968361, 4.006934], [-0.000511, 7.981153, 7.983785], [-0.035311, 9.949161, 9.951793], [1.997959, 7.98096, 9.970993], [1.997959, 9.968361, 7.983592], [4.120518, 0.002831, 0.005463], [4.031229, 2.036101, 2.038733], [5.99943, 0.002831, 2.019533], [5.99943, 2.016901, 0.005463], [4.012029, 0.002831, 4.006934], [3.994305, 1.999177, 5.995263], [5.99898, 0.002831, 5.995263], [5.999237, 2.001301, 4.006741], [4.012029, 0.002831, 7.983592], [4.031229, 2.036101, 9.951793], [5.99943, 0.002831, 9.970993], [5.999237, 2.001301, 7.983785], [4.012029, 4.004302, 0.005463], [3.994305, 5.992631, 2.001809], [5.999237, 4.004109, 2.003933], [5.99898, 5.992631, 0.005463], [3.996429, 4.004109, 4.006741], [3.998171, 5.992631, 5.995263], [5.990921, 3.995793, 5.995263], [5.990921, 5.992631, 3.998425], [3.996429, 4.004109, 7.983785], [3.994305, 5.992631, 9.988717], [5.999237, 4.004109, 9.986593], [5.990921, 5.992631, 7.992101], [4.012029, 7.98096, 0.005463], [4.031229, 9.949161, 2.038733], [5.999237, 7.981153, 2.003933], [5.99943, 9.968361, 0.005463], [3.996429, 7.981153, 4.006741], [3.994305, 9.986085, 5.995263], [5.990921, 7.989469, 5.995263], [5.999237, 9.983961, 4.006741], [3.996429, 7.981153, 7.983785], [4.031229, 9.949161, 9.951793], [5.999237, 7.981153, 9.986593], [5.999237, 9.983961, 7.983785], [7.987759, 0.002831, 0.005463], [7.987759, 1.999177, 2.001809], [9.976088, 0.002831, 2.019533], [9.976088, 2.016901, 0.005463], [7.987759, 0.002831, 4.006484], [7.987759, 2.003043, 5.995263], [9.976538, 0.002831, 5.995263], [9.976281, 2.001301, 4.006741], [7.987759, 0.002831, 7.984042], [7.987759, 1.999177, 9.988717], [9.976088, 0.002831, 9.970993], [9.976281, 2.001301, 7.983785], [7.987759, 4.003852, 0.005463], [7.987759, 5.992631, 2.005675], [9.976281, 4.004109, 2.003933], [9.976538, 5.992631, 0.005463], [7.987759, 3.995793, 3.998425], [7.987759, 5.992631, 5.995263], [9.984597, 3.995793, 5.995263], [9.984597, 5.992631, 3.998425], [7.987759, 3.995793, 7.992101], [7.987759, 5.992631, 9.984851], [9.976281, 4.004109, 9.986593], [9.984597, 5.992631, 7.992101], [7.987759, 7.98141, 0.005463], [7.987759, 9.986085, 2.001809], [9.976281, 7.981153, 2.003933], [9.976088, 9.968361, 0.005463], [7.987759, 7.989469, 3.998425], [7.987759, 9.982219, 5.995263], [9.984597, 7.989469, 5.995263], [9.976281, 9.983961, 4.006741], [7.987759, 7.989469, 7.992101], [7.987759, 9.986085, 9.988717], [9.976281, 7.981153, 9.986593], [9.976281, 9.983961, 7.983785], [1.997959, 0.002831, 0.005463]]}}, {"cell": "clean Σ5(210) tilt boundary", "dft_version": "0.2.0", "k_mesh": [6, 6, 3], "energy_eV": -47550.19484533505, "stress_GPa": [[1.1474, -0.0081, -0.0305], [-0.0081, 1.0438, -0.0202], [-0.0305, -0.0202, -0.1638]], "total_site_moment_bohr_magnetons": 0.0, "start_made_by": "relaxation in the learned potential PET-OMat", "start_angstrom": {"symbols": ["Al", "Al", "Al", "Al", "Al", "Al", "Al", "Al", "Al", "Al", "Al", "Al", "Al", "Al", "Al", "Al", "Al", "Al", "Al", "Al", "Al", "Al", "Al", "Al", "Al", "Al", "Al", "Al", "Al", "Al", "Al", "Al", "Al", "Al", "Al", "Al", "Al", "Al", "Al", "Al", "Al", "Al", "Al", "Al", "Al", "Al", "Al", "Al", "Al", "Al", "Al", "Al", "Al", "Al", "Al", "Al", "Al", "Al", "Al", "Al", "Al", "Al", "Al", "Al", "Al", "Al", "Al", "Al", "Al", "Al", "Al", "Al", "Al", "Al", "Al", "Al", "Al", "Al", "Al", "Al", "Al", "Al", "Al", "Al", "Al", "Al", "Al", "Al"], "cell": [[7.9864, 0.0, 0.0], [0.0, 8.929067, 0.0], [1.963323, -0.967316, 20.647925]], "positions": [[3.969121, 7.983656, 16.327994], [3.970422, 5.319845, 17.03033], [1.972177, 7.093885, 17.963649], [1.97211, 4.444408, 18.904418], [3.968736, 6.201106, 19.753597], [9.958331, -0.945847, 20.659217], [2.005004, 1.803582, 0.916911], [4.00163, 3.560279, 1.76609], [4.001562, 0.910802, 2.706859], [2.003317, 2.684842, 3.640178], [2.004619, 0.021032, 4.342514], [1.979569, 6.159783, 15.052795], [3.98274, 8.010216, 13.777139], [1.985715, 0.882248, 13.066823], [1.986866, 7.1207, 12.142896], [3.984285, 0.014464, 11.191094], [7.97837, 6.23461, 10.335254], [1.989455, 7.990224, 9.479414], [3.986874, 0.883988, 8.527612], [3.988024, 7.122439, 7.603685], [1.990999, -0.005528, 6.893369], [3.99417, 1.844905, 5.617713], [5.965721, 3.519122, 16.327994], [5.967022, 0.855312, 17.03033], [3.968777, 2.629352, 17.963649], [3.96871, -0.020125, 18.904418], [5.965336, 1.736572, 19.753597], [3.968531, 3.518686, 20.659217], [4.001604, 6.268115, 0.916911], [5.99823, 8.024813, 1.76609], [5.998162, 5.375336, 2.706859], [3.999917, 7.149376, 3.640178], [4.001219, 4.485565, 4.342514], [3.976169, 1.695249, 15.052795], [5.97934, 3.545683, 13.777139], [3.982315, 5.346782, 13.066823], [3.983466, 2.656167, 12.142896], [5.980885, 4.478997, 11.191094], [1.98857, 1.770077, 10.335254], [3.986055, 3.52569, 9.479414], [5.983474, 5.348521, 8.527612], [5.984624, 2.657906, 7.603685], [3.987599, 4.459005, 6.893369], [5.99077, 6.309438, 5.617713], [7.962321, 7.983656, 16.327994], [7.963622, 5.319845, 17.03033], [5.965377, 7.093885, 17.963649], [5.96531, 4.444408, 18.904418], [7.961936, 6.201106, 19.753597], [5.965131, -0.945847, 20.659217], [5.998204, 1.803582, 0.916911], [7.99483, 3.560279, 1.76609], [7.994762, 0.910802, 2.706859], [5.996517, 2.684842, 3.640178], [5.997819, 0.021032, 4.342514], [5.972769, 6.159783, 15.052795], [7.97594, 8.010216, 13.777139], [5.978915, 0.882248, 13.066823], [5.980066, 7.1207, 12.142896], [7.977485, 0.014464, 11.191094], [3.98517, 6.23461, 10.335254], [5.982655, 7.990224, 9.479414], [7.980074, 0.883988, 8.527612], [7.981224, 7.122439, 7.603685], [5.984199, -0.005528, 6.893369], [7.98737, 1.844905, 5.617713], [1.972521, 3.519122, 16.327994], [1.973822, 0.855312, 17.03033], [7.961977, 2.629352, 17.963649], [7.96191, -0.020125, 18.904418], [1.972136, 1.736572, 19.753597], [7.961731, 3.518686, 20.659217], [7.994804, 6.268115, 0.916911], [2.00503, 8.024813, 1.76609], [2.004962, 5.375336, 2.706859], [7.993117, 7.149376, 3.640178], [7.994419, 4.485565, 4.342514], [7.969369, 1.695249, 15.052795], [1.98614, 3.545683, 13.777139], [7.975515, 5.346782, 13.066823], [7.976666, 2.656167, 12.142896], [1.987685, 4.478997, 11.191094], [5.98177, 1.770077, 10.335254], [7.979255, 3.52569, 9.479414], [1.990274, 5.348521, 8.527612], [1.991424, 2.657906, 7.603685], [7.980799, 4.459005, 6.893369], [1.99757, 6.309438, 5.617713]]}, "relaxed_by_dft_angstrom": {"symbols": ["Al", "Al", "Al", "Al", "Al", "Al", "Al", "Al", "Al", "Al", "Al", "Al", "Al", "Al", "Al", "Al", "Al", "Al", "Al", "Al", "Al", "Al", "Al", "Al", "Al", "Al", "Al", "Al", "Al", "Al", "Al", "Al", "Al", "Al", "Al", "Al", "Al", "Al", "Al", "Al", "Al", "Al", "Al", "Al", "Al", "Al", "Al", "Al", "Al", "Al", "Al", "Al", "Al", "Al", "Al", "Al", "Al", "Al", "Al", "Al", "Al", "Al", "Al", "Al", "Al", "Al", "Al", "Al", "Al", "Al", "Al", "Al", "Al", "Al", "Al", "Al", "Al", "Al", "Al", "Al", "Al", "Al", "Al", "Al", "Al", "Al", "Al", "Al"], "cell": [[7.9864, 0.0, 0.0], [0.0, 8.929067, 0.0], [1.963323, -0.967316, 20.647925]], "positions": [[3.97259, 7.97898, 16.325213], [3.972203, 5.308927, 17.015453], [1.974022, 7.07277, 17.953382], [1.972997, 4.421212, 18.898987], [3.969067, 6.188509, 19.753048], [9.958331, -0.945848, 20.659217], [2.004673, 1.816178, 0.91746], [4.000743, 3.583476, 1.771521], [3.999718, 0.931918, 2.717126], [2.001537, 2.695761, 3.655055], [2.00115, 0.025707, 4.345295], [1.978063, 6.17674, 15.056726], [3.980667, 8.007582, 13.782592], [1.9841, 0.87279, 13.089037], [1.985766, 7.104908, 12.143829], [3.983712, 0.001213, 11.19996], [7.97837, 6.234611, 10.335254], [1.990027, 8.003474, 9.470548], [3.987973, 0.89978, 8.526679], [3.98964, 7.131898, 7.581471], [1.993072, -0.002894, 6.887916], [3.995676, 1.827947, 5.613782], [5.96919, 3.514447, 16.325213], [5.968803, 0.844393, 17.015453], [3.970622, 2.608236, 17.953382], [3.969597, -0.043322, 18.898987], [5.965667, 1.723976, 19.753048], [3.968531, 3.518686, 20.659217], [4.001273, 6.280712, 0.91746], [5.997343, 8.04801, 1.771521], [5.996318, 5.396451, 2.717126], [3.998137, 7.160294, 3.655055], [3.99775, 4.490241, 4.345295], [3.974663, 1.712207, 15.056726], [5.977267, 3.543048, 13.782592], [3.9807, 5.337323, 13.089037], [3.982366, 2.640374, 12.143829], [5.980312, 4.465747, 11.19996], [1.98857, 1.770077, 10.335254], [3.986627, 3.538941, 9.470548], [5.984573, 5.364313, 8.526679], [5.98624, 2.667364, 7.581471], [3.989672, 4.461639, 6.887916], [5.992276, 6.292481, 5.613782], [7.96579, 7.97898, 16.325213], [7.965403, 5.308927, 17.015453], [5.967222, 7.07277, 17.953382], [5.966197, 4.421212, 18.898987], [7.962267, 6.188509, 19.753048], [5.965131, -0.945848, 20.659217], [5.997873, 1.816178, 0.91746], [7.993943, 3.583476, 1.771521], [7.992918, 0.931918, 2.717126], [5.994737, 2.695761, 3.655055], [5.99435, 0.025707, 4.345295], [5.971263, 6.17674, 15.056726], [7.973867, 8.007582, 13.782592], [5.9773, 0.87279, 13.089037], [5.978966, 7.104908, 12.143829], [7.976912, 0.001213, 11.19996], [3.98517, 6.234611, 10.335254], [5.983227, 8.003474, 9.470548], [7.981173, 0.89978, 8.526679], [7.98284, 7.131898, 7.581471], [5.986272, -0.002894, 6.887916], [7.988876, 1.827947, 5.613782], [1.97599, 3.514447, 16.325213], [1.975603, 0.844393, 17.015453], [7.963822, 2.608236, 17.953382], [7.962797, -0.043322, 18.898987], [1.972467, 1.723976, 19.753048], [7.961731, 3.518686, 20.659217], [7.994473, 6.280712, 0.91746], [2.004143, 8.04801, 1.771521], [2.003118, 5.396451, 2.717126], [7.991337, 7.160294, 3.655055], [7.99095, 4.490241, 4.345295], [7.967863, 1.712207, 15.056726], [1.984067, 3.543048, 13.782592], [7.9739, 5.337323, 13.089037], [7.975566, 2.640374, 12.143829], [1.987112, 4.465747, 11.19996], [5.98177, 1.770077, 10.335254], [7.979827, 3.538941, 9.470548], [1.991373, 5.364313, 8.526679], [1.99304, 2.667364, 7.581471], [7.982872, 4.461639, 6.887916], [1.999076, 6.292481, 5.613782]]}}, {"cell": "Σ5(210) tilt boundary with one B", "site": "interstitial, 6 neighbours at 2.17–2.23 Å and the next at 3.65", "energy_from_the_grain_eV": -1.064, "k_mesh": [6, 6, 3], "energy_eV": -47706.35079414072, "stress_GPa": [[0.9702, 0.0012, -0.0078], [0.0012, 0.5965, -0.0038], [-0.0078, -0.0038, -0.7204]], "total_site_moment_bohr_magnetons": 0.0, "start_made_by": "relaxation in the learned potential PET-OMat", "start_angstrom": {"symbols": ["Al", "Al", "Al", "Al", "Al", "Al", "Al", "Al", "Al", "Al", "Al", "Al", "Al", "Al", "Al", "Al", "Al", "Al", "Al", "Al", "Al", "Al", "Al", "Al", "Al", "Al", "Al", "Al", "Al", "Al", "Al", "Al", "Al", "Al", "Al", "Al", "Al", "Al", "Al", "Al", "Al", "Al", "Al", "Al", "Al", "Al", "Al", "Al", "Al", "Al", "Al", "Al", "Al", "Al", "Al", "Al", "Al", "Al", "Al", "Al", "Al", "Al", "Al", "Al", "Al", "Al", "Al", "Al", "Al", "Al", "Al", "Al", "Al", "Al", "Al", "Al", "Al", "Al", "Al", "Al", "Al", "Al", "Al", "Al", "Al", "Al", "Al", "Al", "B"], "cell": [[7.9864, 0.0, 0.0], [0.0, 8.929067, 0.0], [1.963323, -0.967316, 20.647925]], "positions": [[3.96688, 7.978022, 16.329713], [3.968476, 5.308056, 17.015897], [1.970049, 7.069556, 17.951632], [1.970298, 4.42223, 18.896748], [3.968698, 6.190327, 19.74824], [9.95543, -0.949221, 20.649891], [2.006195, 1.814708, 0.901779], [3.99831, 3.581319, 1.725395], [3.996077, 0.937178, 2.737066], [1.973952, 2.708184, 3.632911], [1.968123, 0.084898, 4.344524], [1.978236, 6.183494, 15.066901], [3.984838, 8.019682, 13.791018], [1.986582, 0.880119, 13.107465], [1.993287, 7.118411, 12.157755], [3.989511, 0.010024, 11.205254], [7.983556, 6.257348, 10.360318], [2.010018, 8.020487, 9.474837], [3.993033, 0.919563, 8.520912], [3.993995, 7.125891, 7.548399], [1.96865, 0.071781, 6.903419], [3.995709, 1.828938, 5.618639], [5.964018, 3.51696, 16.333663], [5.965311, 0.841089, 17.008313], [3.965894, 2.604682, 17.948287], [3.966459, -0.04595, 18.894241], [5.962512, 1.715667, 19.732551], [3.963594, 3.518916, 20.640006], [3.998158, 6.277078, 0.916818], [5.976204, 8.051172, 1.777944], [6.001693, 5.387431, 2.670826], [3.993944, 7.139088, 3.703242], [3.992031, 4.371655, 4.301862], [3.972328, 1.717713, 15.071029], [5.985202, 3.55259, 13.798077], [3.984943, 5.347061, 13.106349], [3.987456, 2.642678, 12.177635], [5.98701, 4.477672, 11.229209], [1.997082, 1.780875, 10.364006], [3.991848, 3.546167, 9.526672], [5.998472, 5.368797, 8.584441], [6.013198, 2.695818, 7.611332], [3.992878, 4.361699, 6.94527], [6.141998, 6.439465, 5.618458], [7.96052, 7.97782, 16.332046], [7.961179, 5.308464, 17.015926], [5.962655, 7.072696, 17.955894], [5.963431, 4.422148, 18.896435], [7.956544, 6.190232, 19.748044], [5.962146, -0.948275, 20.664872], [5.990412, 1.814705, 0.902468], [7.99054, 3.586211, 1.764968], [7.988917, 0.931632, 2.677489], [6.015934, 2.708447, 3.63427], [6.018408, 0.083124, 4.344815], [5.968665, 6.184187, 15.067938], [7.978911, 8.013321, 13.795659], [5.983352, 0.88008, 13.108266], [5.982265, 7.118406, 12.158882], [7.982003, 0.009145, 11.221381], [3.990757, 6.240686, 10.346829], [5.974063, 8.01998, 9.474949], [7.986072, 0.916076, 8.577358], [7.987762, 7.169636, 7.639795], [6.01972, 0.071512, 6.903799], [7.98892, 1.883453, 5.620643], [1.969708, 3.515353, 16.334743], [1.971251, 0.841801, 17.016635], [7.959859, 2.604463, 17.948439], [7.960487, -0.045536, 18.895421], [1.969573, 1.724917, 19.750969], [7.960675, 3.519199, 20.640739], [7.991273, 6.292605, 0.903458], [2.019092, 8.051552, 1.778142], [1.989315, 5.385839, 2.668349], [7.988732, 7.185986, 3.601729], [7.986199, 4.527984, 4.349633], [7.967522, 1.716502, 15.06509], [1.985444, 3.552217, 13.799304], [7.978419, 5.347286, 13.102695], [7.980977, 2.652476, 12.157265], [1.991059, 4.477209, 11.229479], [5.983621, 1.781156, 10.363703], [7.985078, 3.554975, 9.488231], [1.987502, 5.368573, 8.585598], [1.974255, 2.695185, 7.611905], [7.987336, 4.51161, 6.898184], [1.845708, 6.440295, 5.619156], [3.991626, 6.065806, 5.627155]]}, "relaxed_by_dft_angstrom": {"symbols": ["Al", "Al", "Al", "Al", "Al", "Al", "Al", "Al", "Al", "Al", "Al", "Al", "Al", "Al", "Al", "Al", "Al", "Al", "Al", "Al", "Al", "Al", "Al", "Al", "Al", "Al", "Al", "Al", "Al", "Al", "Al", "Al", "Al", "Al", "Al", "Al", "Al", "Al", "Al", "Al", "Al", "Al", "Al", "Al", "Al", "Al", "Al", "Al", "Al", "Al", "Al", "Al", "Al", "Al", "Al", "Al", "Al", "Al", "Al", "Al", "Al", "Al", "Al", "Al", "Al", "Al", "Al", "Al", "Al", "Al", "Al", "Al", "Al", "Al", "Al", "Al", "Al", "Al", "Al", "Al", "Al", "Al", "Al", "Al", "Al", "Al", "Al", "Al", "B"], "cell": [[7.9864, 0.0, 0.0], [0.0, 8.929067, 0.0], [1.963323, -0.967316, 20.647925]], "positions": [[3.969961, 7.974249, 16.327076], [3.971404, 5.306536, 17.013805], [1.971074, 7.070573, 17.948543], [1.970645, 4.42388, 18.899094], [3.968354, 6.192916, 19.743319], [9.955325, -0.948949, 20.646326], [2.006187, 1.809344, 0.899716], [3.998064, 3.569852, 1.730498], [3.997604, 0.929532, 2.730151], [1.976632, 2.709156, 3.621272], [1.975686, 0.091097, 4.343017], [1.976944, 6.17315, 15.059945], [3.986263, 8.025491, 13.786937], [1.987922, 0.884963, 13.0947], [1.994639, 7.122364, 12.165851], [3.988832, 0.014459, 11.205967], [7.982348, 6.257231, 10.366463], [2.007277, 8.013477, 9.483603], [3.99029, 0.909528, 8.524676], [3.990721, 7.12693, 7.585517], [1.965399, 0.075016, 6.906808], [3.996478, 1.85355, 5.625422], [5.965527, 3.505239, 16.332219], [5.967052, 0.837031, 17.012827], [3.965459, 2.605342, 17.946783], [3.968376, -0.042808, 18.894888], [5.961101, 1.721524, 19.732002], [3.965601, 3.518469, 20.641762], [3.997298, 6.272247, 0.906104], [5.978852, 8.046747, 1.772482], [6.008286, 5.384897, 2.659923], [3.996299, 7.137909, 3.666029], [3.998033, 4.374497, 4.301895], [3.975788, 1.715245, 15.067105], [5.988655, 3.55565, 13.797354], [3.985397, 5.348349, 13.108281], [3.988652, 2.651111, 12.181921], [5.982486, 4.483088, 11.230124], [1.999016, 1.780428, 10.365077], [3.990163, 3.542432, 9.529144], [6.00269, 5.360355, 8.593569], [6.011778, 2.688501, 7.632674], [3.992538, 4.361035, 6.945072], [6.162491, 6.460371, 5.617222], [7.960698, 7.971894, 16.330612], [7.960042, 5.306096, 17.017424], [5.962988, 7.074551, 17.954598], [5.961909, 4.426286, 18.891932], [7.954695, 6.192626, 19.742393], [5.960239, -0.949474, 20.667546], [5.988454, 1.809308, 0.898696], [7.988888, 3.579121, 1.762074], [7.990122, 0.921048, 2.67758], [6.016609, 2.709199, 3.622304], [6.017919, 0.090632, 4.342234], [5.975179, 6.178373, 15.063329], [7.980703, 8.016673, 13.794452], [5.984434, 0.886567, 13.10157], [5.981825, 7.123819, 12.167034], [7.980552, 0.013227, 11.221377], [3.988761, 6.242628, 10.356348], [5.971076, 8.01312, 9.483379], [7.982531, 0.896666, 8.57339], [7.982642, 7.162065, 7.6707], [6.016616, 0.074821, 6.906201], [7.987474, 1.903373, 5.617161], [1.971546, 3.509315, 16.334206], [1.971653, 0.837366, 17.019221], [7.962119, 2.606253, 17.950265], [7.957446, -0.042598, 18.897627], [1.969285, 1.725807, 19.749383], [7.956821, 3.51948, 20.641676], [7.990537, 6.286119, 0.899334], [2.014275, 8.045758, 1.773489], [1.98708, 5.384414, 2.658176], [7.990978, 7.191551, 3.586252], [7.990157, 4.53169, 4.345599], [7.971698, 1.707883, 15.065366], [1.984958, 3.552204, 13.797903], [7.979548, 5.353134, 13.09469], [7.980306, 2.656049, 12.157034], [1.994278, 4.481289, 11.229236], [5.979042, 1.779866, 10.366692], [7.981791, 3.547149, 9.494295], [1.977332, 5.361647, 8.591612], [1.970846, 2.689511, 7.633024], [7.983203, 4.505284, 6.898128], [1.826758, 6.460919, 5.620057], [3.994424, 6.085747, 5.628935]]}}, {"cell": "Σ5(210) tilt boundary with one B", "site": "interstitial, 9 neighbours at 2.27–2.86 Å and the next at 3.37", "energy_from_the_grain_eV": -0.753, "k_mesh": [6, 6, 3], "energy_eV": -47706.053898170896, "stress_GPa": [[1.3435, -0.001, -0.0195], [-0.001, 1.2031, -0.0494], [-0.0195, -0.0494, -0.1926]], "total_site_moment_bohr_magnetons": 0.0, "start_made_by": "relaxation in the learned potential PET-OMat", "start_angstrom": {"symbols": ["Al", "Al", "Al", "Al", "Al", "Al", "Al", "Al", "Al", "Al", "Al", "Al", "Al", "Al", "Al", "Al", "Al", "Al", "Al", "Al", "Al", "Al", "Al", "Al", "Al", "Al", "Al", "Al", "Al", "Al", "Al", "Al", "Al", "Al", "Al", "Al", "Al", "Al", "Al", "Al", "Al", "Al", "Al", "Al", "Al", "Al", "Al", "Al", "Al", "Al", "Al", "Al", "Al", "Al", "Al", "Al", "Al", "Al", "Al", "Al", "Al", "Al", "Al", "Al", "Al", "Al", "Al", "Al", "Al", "Al", "Al", "Al", "Al", "Al", "Al", "Al", "Al", "Al", "Al", "Al", "Al", "Al", "Al", "Al", "Al", "Al", "Al", "Al", "B"], "cell": [[7.9864, 0.0, 0.0], [0.0, 8.929067, 0.0], [1.963323, -0.967316, 20.647925]], "positions": [[3.974641, 7.98329, 16.322008], [3.973028, 5.305113, 16.955703], [1.976682, 7.047188, 17.930715], [2.002942, 4.413894, 18.866396], [3.972188, 6.184193, 19.754582], [9.953875, -0.957347, 20.649766], [2.007007, 1.804845, 0.911094], [4.005298, 3.575105, 1.761959], [4.000305, 0.920183, 2.70926], [2.002256, 2.68479, 3.646755], [2.002555, 0.01565, 4.34312], [1.945401, 6.262338, 15.052161], [3.979049, 8.012458, 13.779284], [1.993324, 0.886408, 13.08705], [1.983896, 7.081018, 12.159946], [3.982674, -0.033757, 11.192704], [7.976553, 6.211971, 10.356722], [1.978066, 7.993257, 9.470191], [3.985733, 0.890414, 8.521734], [3.987258, 7.122399, 7.585069], [1.992544, -0.011716, 6.885705], [3.993498, 1.821294, 5.609325], [5.918105, 3.520067, 16.314843], [5.959303, 0.859066, 17.001434], [3.973416, 2.568271, 18.016116], [3.973307, -0.076376, 18.894176], [5.980067, 1.708763, 19.748768], [3.971272, 3.513086, 20.664476], [4.00754, 6.271628, 0.906658], [5.999725, 8.034819, 1.764086], [5.998508, 5.384833, 2.709456], [3.998652, 7.149305, 3.645394], [3.998636, 4.479719, 4.33808], [3.975002, 1.758206, 15.048528], [5.92177, 3.545635, 13.775873], [3.977635, 5.327563, 13.139301], [3.980761, 2.599296, 12.066232], [5.952463, 4.458272, 11.219313], [1.976688, 1.757096, 10.324614], [3.985305, 3.532778, 9.449173], [5.987294, 5.356364, 8.526464], [5.985117, 2.6619, 7.576796], [3.986946, 4.458913, 6.880607], [5.988933, 6.281515, 5.612278], [7.966938, 8.012856, 16.327208], [7.969422, 5.287467, 16.954954], [5.969245, 7.046442, 17.929389], [5.942003, 4.413172, 18.865589], [7.964925, 6.163256, 19.722921], [5.975351, -0.957606, 20.649969], [6.000673, 1.804201, 0.918485], [7.993913, 3.575116, 1.762523], [7.995605, 0.919655, 2.709946], [5.995747, 2.683554, 3.650774], [5.993961, 0.013409, 4.341514], [6.001784, 6.260596, 15.052221], [7.971327, 8.043905, 13.777223], [5.965684, 0.885784, 13.088116], [5.97713, 7.08094, 12.159472], [7.975872, -0.014139, 11.193947], [3.983154, 6.231695, 10.323146], [5.992388, 7.993146, 9.469959], [7.978527, 0.892148, 8.513075], [7.980832, 7.122966, 7.575106], [5.980997, -0.012994, 6.884734], [7.987946, 1.819626, 5.607625], [2.033229, 3.518255, 16.314246], [1.988753, 0.85789, 17.00208], [7.967513, 2.611174, 17.950539], [7.96586, -0.061404, 18.896298], [1.964407, 1.709234, 19.748694], [7.964328, 3.515298, 20.64765], [7.993257, 6.271725, 0.906691], [2.006128, 8.036782, 1.76422], [2.004128, 5.387471, 2.712934], [7.992246, 7.149339, 3.646599], [7.991014, 4.479568, 4.340063], [7.968211, 1.80902, 15.04989], [2.032018, 3.544622, 13.77399], [7.972324, 5.316211, 13.139077], [7.972695, 2.64388, 12.130393], [2.011614, 4.458464, 11.218278], [5.990029, 1.756487, 10.324694], [7.977873, 3.538148, 9.468666], [1.984021, 5.356617, 8.526095], [1.99008, 2.662666, 7.578057], [7.980146, 4.453855, 6.883446], [1.998663, 6.2836, 5.610432], [3.971339, 4.112396, 15.041715]]}, "relaxed_by_dft_angstrom": {"symbols": ["Al", "Al", "Al", "Al", "Al", "Al", "Al", "Al", "Al", "Al", "Al", "Al", "Al", "Al", "Al", "Al", "Al", "Al", "Al", "Al", "Al", "Al", "Al", "Al", "Al", "Al", "Al", "Al", "Al", "Al", "Al", "Al", "Al", "Al", "Al", "Al", "Al", "Al", "Al", "Al", "Al", "Al", "Al", "Al", "Al", "Al", "Al", "Al", "Al", "Al", "Al", "Al", "Al", "Al", "Al", "Al", "Al", "Al", "Al", "Al", "Al", "Al", "Al", "Al", "Al", "Al", "Al", "Al", "Al", "Al", "Al", "Al", "Al", "Al", "Al", "Al", "Al", "Al", "Al", "Al", "Al", "Al", "Al", "Al", "Al", "Al", "Al", "Al", "B"], "cell": [[7.9864, 0.0, 0.0], [0.0, 8.929067, 0.0], [1.963323, -0.967316, 20.647925]], "positions": [[3.973221, 7.971882, 16.318854], [3.973061, 5.310272, 17.02279], [1.972028, 7.05662, 17.932356], [1.985936, 4.414232, 18.883041], [3.970993, 6.184458, 19.767913], [9.954959, -0.956904, 20.651229], [2.005732, 1.797452, 0.919451], [4.004602, 3.56853, 1.767587], [4.000799, 0.919173, 2.706896], [2.003, 2.687763, 3.651887], [2.005794, 0.020162, 4.342269], [1.967283, 6.21865, 15.045611], [3.981446, 7.997269, 13.77323], [2.001767, 0.88722, 13.085799], [1.982858, 7.08882, 12.15287], [3.983012, -0.020516, 11.189282], [7.976158, 6.215059, 10.353824], [1.978, 7.991326, 9.467857], [3.985655, 0.883271, 8.513275], [3.986789, 7.118436, 7.588876], [1.985539, -0.012449, 6.885549], [3.99379, 1.832467, 5.612186], [5.923155, 3.512713, 16.324973], [5.952323, 0.856808, 16.996712], [3.971256, 2.580195, 18.025592], [3.971345, -0.062978, 18.896427], [5.977329, 1.711743, 19.755148], [3.97008, 3.505228, 20.674584], [4.009861, 6.266308, 0.913338], [5.997667, 8.031256, 1.761258], [5.998037, 5.384931, 2.712806], [4.000454, 7.151902, 3.645169], [4.001285, 4.485348, 4.3373], [3.978014, 1.752233, 15.045857], [5.935588, 3.545714, 13.773844], [3.981406, 5.329815, 13.071605], [3.982599, 2.613139, 12.067821], [5.965776, 4.457459, 11.203705], [1.978184, 1.756007, 10.320812], [3.98546, 3.522275, 9.446365], [5.988975, 5.351519, 8.516593], [5.982819, 2.657549, 7.581028], [3.986786, 4.459491, 6.882092], [5.990675, 6.284884, 5.612802], [7.965699, 8.009323, 16.319827], [7.966258, 5.287118, 16.950584], [5.97138, 7.057271, 17.932003], [5.956942, 4.414654, 18.883653], [7.963267, 6.172878, 19.722182], [5.971548, -0.956782, 20.651234], [5.99882, 1.802195, 0.919992], [7.992317, 3.566887, 1.765916], [7.995334, 0.918796, 2.709498], [5.995329, 2.68747, 3.649208], [5.994341, 0.016766, 4.338106], [5.985503, 6.215485, 15.045617], [7.975143, 8.042593, 13.775599], [5.960762, 0.887809, 13.08664], [5.981817, 7.089522, 12.153575], [7.975955, -0.005615, 11.194542], [3.983909, 6.228681, 10.308996], [5.990293, 7.992517, 9.469036], [7.97735, 0.889752, 8.513017], [7.979364, 7.119054, 7.583082], [5.986765, -0.014837, 6.885374], [7.98741, 1.829133, 5.611359], [2.023063, 3.512437, 16.323466], [1.99389, 0.856348, 16.997276], [7.965288, 2.60856, 17.949443], [7.96363, -0.050219, 18.893896], [1.963935, 1.711996, 19.755476], [7.962641, 3.512384, 20.653858], [7.988264, 6.265359, 0.913115], [2.005299, 8.029944, 1.766213], [2.004461, 5.38509, 2.712653], [7.992057, 7.152923, 3.64599], [7.991308, 4.484829, 4.336846], [7.96868, 1.797798, 15.044478], [2.027602, 3.545207, 13.773535], [7.974708, 5.324088, 13.122473], [7.975586, 2.642765, 12.139743], [1.9993, 4.457016, 11.202807], [5.989012, 1.757423, 10.323235], [7.976902, 3.533852, 9.466963], [1.980579, 5.349314, 8.517001], [1.989333, 2.659434, 7.582461], [7.977594, 4.453156, 6.879179], [1.997357, 6.284371, 5.610777], [3.981029, 4.188724, 15.048172]]}}, {"cell": "Σ5(210) tilt boundary with one B", "site": "interstitial, 6 neighbours at 2.14–2.28 Å and the next at 3.36", "energy_from_the_grain_eV": -0.568, "k_mesh": [6, 6, 3], "energy_eV": -47705.851382831024, "stress_GPa": [[0.7197, -0.0002, -0.0099], [-0.0002, 0.3644, 0.0361], [-0.0099, 0.0361, -0.7814]], "total_site_moment_bohr_magnetons": 0.0, "start_made_by": "relaxation in the learned potential PET-OMat", "start_angstrom": {"symbols": ["Al", "Al", "Al", "Al", "Al", "Al", "Al", "Al", "Al", "Al", "Al", "Al", "Al", "Al", "Al", "Al", "Al", "Al", "Al", "Al", "Al", "Al", "Al", "Al", "Al", "Al", "Al", "Al", "Al", "Al", "Al", "Al", "Al", "Al", "Al", "Al", "Al", "Al", "Al", "Al", "Al", "Al", "Al", "Al", "Al", "Al", "Al", "Al", "Al", "Al", "Al", "Al", "Al", "Al", "Al", "Al", "Al", "Al", "Al", "Al", "Al", "Al", "Al", "Al", "Al", "Al", "Al", "Al", "Al", "Al", "Al", "Al", "Al", "Al", "Al", "Al", "Al", "Al", "Al", "Al", "Al", "Al", "Al", "Al", "Al", "Al", "Al", "Al", "B"], "cell": [[7.9864, 0.0, 0.0], [0.0, 8.929067, 0.0], [1.963323, -0.967316, 20.647925]], "positions": [[3.962408, 7.983419, 16.3844], [3.962379, 5.317497, 17.048236], [1.959972, 7.06726, 17.987456], [1.959866, 4.421315, 18.91955], [3.959305, 6.189403, 19.778248], [9.946411, -0.939466, 20.680439], [1.994108, 1.823577, 0.940983], [3.990726, 3.588309, 1.7853], [3.987925, 0.93889, 2.731565], [1.989087, 2.703173, 3.671645], [1.987583, 0.031129, 4.34913], [1.969081, 6.200257, 15.087058], [3.973081, 7.870104, 13.838348], [1.83985, 0.927127, 13.081421], [1.958547, 7.097697, 12.129709], [3.974345, 0.019206, 11.24003], [7.970308, 6.282284, 10.306516], [1.988668, 8.041119, 9.471814], [3.979981, 0.933741, 8.536644], [3.980877, 7.169745, 7.602195], [1.99571, 0.020715, 6.885674], [3.984691, 1.838681, 5.617517], [5.941256, 3.511537, 16.343257], [5.959672, 0.837631, 17.046615], [3.960975, 2.627984, 18.02034], [3.959524, -0.036969, 18.940041], [5.962559, 1.728919, 19.775488], [3.958402, 3.525792, 20.689362], [3.990866, 6.286639, 0.933432], [5.986906, 8.053194, 1.785826], [5.98462, 5.401427, 2.727327], [3.986748, 7.166426, 3.662048], [3.986515, 4.494263, 4.348042], [3.957737, 1.771243, 15.2537], [6.053732, 3.632238, 13.798317], [3.973814, 5.30229, 13.10154], [3.975001, 2.761539, 12.084627], [5.97889, 4.497007, 11.181394], [1.961098, 1.812091, 10.279898], [3.978848, 3.56912, 9.434343], [5.974965, 5.403732, 8.515531], [5.971877, 2.698129, 7.558966], [3.981157, 4.508185, 6.879712], [5.978446, 6.310174, 5.61635], [7.954049, 7.962412, 16.356293], [7.955039, 5.298884, 17.043966], [5.960699, 7.067991, 17.988692], [5.960675, 4.421015, 18.919105], [7.952598, 6.189469, 19.778065], [5.956838, -0.939467, 20.681257], [5.987486, 1.822143, 0.93645], [7.982599, 3.589086, 1.786142], [7.980999, 0.938465, 2.729652], [5.98322, 2.701085, 3.667924], [5.982015, 0.030625, 4.349287], [5.960545, 6.197623, 15.088319], [7.964001, 8.026843, 13.809151], [6.096437, 0.924997, 13.079284], [5.990073, 7.099141, 12.127982], [7.969308, 0.022685, 11.165478], [3.976845, 6.255921, 10.349576], [5.967884, 8.041094, 9.470996], [7.972251, 0.924683, 8.500129], [7.973593, 7.166715, 7.564076], [5.965568, 0.021497, 6.885445], [7.977065, 1.837101, 5.617555], [1.982581, 3.511278, 16.345461], [1.962098, 0.836409, 17.04577], [7.953489, 2.602413, 17.957217], [7.953344, -0.043998, 18.923868], [1.956252, 1.729495, 19.775123], [7.951799, 3.52239, 20.672803], [7.983804, 6.287183, 0.934505], [1.993209, 8.053989, 1.785936], [1.990818, 5.403475, 2.733982], [7.978867, 7.166207, 3.666269], [7.975817, 4.496047, 4.35109], [7.955872, 1.711711, 15.094549], [1.889777, 3.635298, 13.799013], [7.963929, 5.398053, 13.07781], [7.967378, 2.711072, 12.078795], [1.972823, 4.496056, 11.181127], [5.99314, 1.810934, 10.282992], [7.971774, 3.586355, 9.446368], [1.984174, 5.403774, 8.515247], [1.991007, 2.69805, 7.557671], [7.974291, 4.489895, 6.885967], [1.98962, 6.310053, 5.61619], [3.969172, 0.987572, 13.239373]]}, "relaxed_by_dft_angstrom": {"symbols": ["Al", "Al", "Al", "Al", "Al", "Al", "Al", "Al", "Al", "Al", "Al", "Al", "Al", "Al", "Al", "Al", "Al", "Al", "Al", "Al", "Al", "Al", "Al", "Al", "Al", "Al", "Al", "Al", "Al", "Al", "Al", "Al", "Al", "Al", "Al", "Al", "Al", "Al", "Al", "Al", "Al", "Al", "Al", "Al", "Al", "Al", "Al", "Al", "Al", "Al", "Al", "Al", "Al", "Al", "Al", "Al", "Al", "Al", "Al", "Al", "Al", "Al", "Al", "Al", "Al", "Al", "Al", "Al", "Al", "Al", "Al", "Al", "Al", "Al", "Al", "Al", "Al", "Al", "Al", "Al", "Al", "Al", "Al", "Al", "Al", "Al", "Al", "Al", "B"], "cell": [[7.9864, 0.0, 0.0], [0.0, 8.929067, 0.0], [1.963323, -0.967316, 20.647925]], "positions": [[3.960305, 7.966865, 16.387738], [3.960325, 5.308067, 17.050268], [1.955814, 7.067138, 17.987265], [1.959654, 4.426125, 18.916509], [3.957857, 6.188797, 19.780904], [9.944782, -0.944118, 20.684542], [1.993448, 1.817502, 0.946291], [3.991845, 3.582094, 1.78692], [3.991119, 0.940862, 2.735873], [1.990439, 2.704995, 3.67005], [1.992826, 0.035676, 4.352387], [1.968575, 6.19424, 15.077519], [3.973269, 7.885988, 13.83496], [1.845791, 0.928378, 13.041766], [1.96527, 7.113428, 12.122959], [3.974987, 0.043713, 11.249697], [7.968517, 6.287012, 10.297266], [2.000131, 8.031265, 9.474478], [3.977074, 0.920715, 8.527983], [3.978561, 7.166958, 7.592122], [1.989916, 0.026457, 6.889245], [3.984636, 1.85593, 5.625103], [5.944521, 3.500438, 16.337256], [5.966067, 0.830006, 17.08271], [3.958656, 2.631848, 18.034506], [3.957789, -0.040614, 18.947917], [5.959054, 1.730056, 19.784896], [3.95732, 3.524722, 20.695684], [3.992589, 6.281361, 0.936592], [5.986327, 8.05166, 1.791452], [5.986808, 5.401399, 2.723427], [3.990604, 7.171284, 3.662549], [3.989992, 4.503864, 4.342583], [3.960768, 1.744994, 15.326693], [6.045341, 3.639557, 13.787068], [3.974021, 5.31704, 13.080322], [3.975684, 2.775502, 12.055652], [5.979153, 4.506029, 11.167589], [1.964918, 1.804398, 10.276995], [3.97729, 3.571692, 9.427838], [5.971206, 5.394476, 8.503228], [5.972694, 2.692677, 7.572497], [3.976605, 4.507515, 6.875067], [5.983145, 6.317415, 5.617212], [7.952617, 7.961091, 16.34883], [7.954368, 5.297626, 17.043907], [5.961839, 7.066783, 17.989729], [5.956987, 4.425147, 18.91755], [7.950496, 6.193123, 19.782632], [5.955924, -0.944068, 20.68723], [5.986898, 1.815257, 0.942787], [7.980193, 3.585902, 1.789773], [7.981722, 0.941212, 2.73353], [5.98741, 2.706175, 3.672774], [5.986031, 0.040231, 4.356379], [5.966051, 6.194487, 15.07526], [7.967994, 8.012803, 13.797196], [6.103358, 0.927053, 13.037481], [5.984406, 7.11315, 12.123736], [7.969667, 0.018835, 11.154458], [3.976893, 6.259902, 10.339812], [5.952884, 8.030696, 9.476077], [7.969974, 0.917052, 8.502598], [7.971904, 7.159971, 7.572895], [5.966812, 0.025915, 6.891783], [7.977525, 1.847124, 5.618987], [1.976006, 3.49919, 16.338001], [1.954291, 0.830221, 17.081765], [7.95128, 2.606607, 17.956929], [7.95155, -0.045225, 18.933561], [1.955917, 1.731815, 19.786559], [7.949377, 3.517982, 20.670089], [7.980723, 6.281811, 0.933598], [1.992546, 8.049188, 1.788511], [1.993121, 5.404217, 2.729085], [7.980065, 7.173468, 3.656523], [7.982635, 4.508954, 4.349564], [7.958796, 1.671871, 15.084992], [1.90514, 3.641481, 13.786768], [7.967305, 5.390503, 13.046104], [7.969259, 2.723036, 12.081138], [1.971178, 4.506501, 11.166678], [5.987443, 1.804285, 10.275529], [7.969225, 3.570996, 9.450443], [1.982665, 5.396003, 8.504714], [1.983169, 2.691534, 7.576602], [7.972942, 4.486508, 6.884621], [1.9865, 6.316979, 5.614407], [3.974566, 1.032692, 13.298815]]}}, {"cell": "Σ5(210) tilt boundary with one B", "site": "in place of one Al, 0.5 Å from site 1, with like sites only 2.54 Å apart, 7 neighbours at 2.23–2.39 Å and the next at 3.40", "energy_from_the_grain_eV": -0.453, "k_mesh": [6, 6, 3], "energy_eV": -47165.296613758146, "stress_GPa": [[1.7506, -0.008, -0.021], [-0.008, 1.7693, 0.0847], [-0.021, 0.0847, 0.8463]], "total_site_moment_bohr_magnetons": 0.0, "start_made_by": "relaxation in the learned potential PET-OMat", "start_angstrom": {"symbols": ["Al", "Al", "Al", "Al", "Al", "Al", "Al", "Al", "Al", "Al", "Al", "Al", "Al", "Al", "Al", "Al", "Al", "Al", "Al", "Al", "Al", "Al", "Al", "Al", "Al", "Al", "Al", "Al", "Al", "Al", "Al", "Al", "Al", "Al", "Al", "Al", "Al", "Al", "Al", "Al", "Al", "Al", "Al", "Al", "Al", "Al", "Al", "Al", "Al", "Al", "Al", "Al", "Al", "Al", "B", "Al", "Al", "Al", "Al", "Al", "Al", "Al", "Al", "Al", "Al", "Al", "Al", "Al", "Al", "Al", "Al", "Al", "Al", "Al", "Al", "Al", "Al", "Al", "Al", "Al", "Al", "Al", "Al", "Al", "Al", "Al", "Al", "Al"], "cell": [[7.9864, 0.0, 0.0], [0.0, 8.929067, 0.0], [1.963323, -0.967316, 20.647925]], "positions": [[3.962758, 7.993937, 16.331869], [3.96593, 5.327483, 17.045067], [1.969061, 7.098186, 17.993382], [1.973315, 4.445599, 18.947922], [3.965222, 6.211988, 19.792152], [9.937046, -0.91885, 20.733032], [1.99925, 1.843486, 0.941174], [4.037749, 3.599452, 1.84193], [4.08735, 0.927803, 2.830162], [1.997093, 2.717016, 3.574159], [1.99399, -0.02349, 4.334552], [1.974777, 6.182422, 15.062962], [4.009807, 8.012764, 13.771355], [1.990646, 0.864093, 13.082036], [1.993731, 7.098351, 12.155841], [3.996553, -0.004652, 11.15385], [7.98034, 6.235844, 10.295555], [1.997731, 8.017302, 9.455519], [4.108141, 0.84288, 8.37118], [4.12253, 7.16965, 7.366425], [1.998653, -0.060123, 6.900077], [3.690697, 1.89404, 5.67436], [5.962085, 3.533404, 16.343223], [5.963843, 0.863406, 17.047677], [3.964568, 2.635263, 17.992046], [3.965461, -0.028573, 18.924224], [5.953226, 1.753206, 19.793734], [3.963623, 3.549068, 20.736444], [3.999517, 6.322466, 1.019268], [5.991977, 8.040895, 1.841791], [5.990961, 5.385495, 2.809971], [4.338101, 7.361094, 4.097378], [3.964698, 4.464302, 4.365429], [3.978198, 1.714851, 15.05763], [5.984767, 3.542796, 13.786642], [3.993431, 5.34368, 13.074405], [3.988662, 2.632773, 12.128038], [5.987718, 4.452446, 11.19479], [1.995778, 1.733177, 10.320021], [4.021477, 3.517034, 9.464642], [5.990856, 5.30593, 8.502572], [5.991467, 2.560529, 7.250637], [3.913968, 4.434381, 6.927195], [5.991057, 5.803564, 5.718253], [7.962606, 7.99486, 16.334242], [7.96049, 5.329816, 17.050141], [5.960496, 7.09786, 17.987741], [5.95679, 4.446286, 18.947804], [7.957344, 6.208426, 19.779311], [5.97705, -0.91856, 20.730392], [5.993267, 1.858412, 0.94357], [7.94769, 3.6003, 1.842058], [7.892273, 0.929829, 2.832149], [5.989221, 2.386052, 4.184025], [5.986083, 0.086058, 3.808525], [5.973154, 6.184061, 15.065356], [7.959195, 8.012187, 13.771732], [5.983554, 0.884311, 13.039253], [5.986685, 7.112278, 12.080975], [7.979451, -0.005803, 11.153855], [3.998356, 6.235769, 10.297289], [5.990207, 7.977276, 9.3365], [7.87332, 0.841524, 8.369903], [7.85959, 7.169975, 7.364534], [5.99147, -0.073977, 6.018901], [8.293044, 1.895105, 5.674125], [1.967887, 3.532702, 16.34227], [1.969697, 0.864858, 17.048363], [7.957363, 2.636521, 17.989116], [7.958327, -0.017755, 18.930624], [1.975187, 1.752627, 19.793633], [7.957628, 3.556465, 20.71005], [7.986917, 6.323367, 1.020685], [2.000727, 8.113329, 1.799024], [1.997504, 5.569162, 2.821929], [7.6378, 7.3644, 4.101279], [8.011992, 4.465579, 4.365276], [7.963345, 1.711629, 15.057286], [1.990642, 3.54229, 13.784158], [7.974512, 5.343395, 13.071277], [7.984345, 2.631233, 12.126725], [1.994661, 4.454367, 11.185306], [5.989159, 1.739989, 10.237302], [7.95866, 3.515977, 9.463756], [1.997906, 5.457126, 8.533971], [1.999, 2.652191, 7.726912], [8.070415, 4.433972, 6.926986], [1.997684, 6.283449, 5.608537]]}, "relaxed_by_dft_angstrom": {"symbols": ["Al", "Al", "Al", "Al", "Al", "Al", "Al", "Al", "Al", "Al", "Al", "Al", "Al", "Al", "Al", "Al", "Al", "Al", "Al", "Al", "Al", "Al", "Al", "Al", "Al", "Al", "Al", "Al", "Al", "Al", "Al", "Al", "Al", "Al", "Al", "Al", "Al", "Al", "Al", "Al", "Al", "Al", "Al", "Al", "Al", "Al", "Al", "Al", "Al", "Al", "Al", "Al", "Al", "Al", "B", "Al", "Al", "Al", "Al", "Al", "Al", "Al", "Al", "Al", "Al", "Al", "Al", "Al", "Al", "Al", "Al", "Al", "Al", "Al", "Al", "Al", "Al", "Al", "Al", "Al", "Al", "Al", "Al", "Al", "Al", "Al", "Al", "Al"], "cell": [[7.9864, 0.0, 0.0], [0.0, 8.929067, 0.0], [1.963323, -0.967316, 20.647925]], "positions": [[3.963388, 7.997036, 16.320633], [3.965305, 5.337859, 17.057193], [1.972807, 7.106089, 17.995275], [1.972746, 4.454803, 18.953815], [3.96722, 6.219201, 19.807063], [9.940594, -0.923157, 20.725696], [1.999993, 1.820237, 0.957471], [4.032843, 3.572543, 1.838965], [4.077409, 0.923181, 2.806624], [2.000239, 2.717857, 3.582917], [1.998825, 0.002607, 4.329175], [1.978136, 6.175813, 15.056311], [3.999717, 8.013407, 13.757485], [1.989019, 0.867788, 13.061259], [1.99276, 7.108968, 12.127689], [3.999356, -0.0048, 11.139496], [7.978173, 6.224793, 10.298981], [1.994587, 7.999786, 9.441244], [4.082173, 0.846096, 8.39159], [4.073262, 7.149409, 7.448739], [1.994972, -0.035294, 6.886106], [3.718855, 1.918041, 5.671738], [5.960779, 3.543409, 16.342665], [5.960212, 0.872521, 17.049144], [3.967052, 2.645976, 17.997531], [3.966018, -0.026016, 18.928336], [5.949023, 1.757047, 19.789623], [3.964854, 3.541701, 20.7383], [4.000179, 6.308039, 1.01924], [5.993905, 8.028855, 1.845115], [5.993279, 5.378207, 2.795962], [4.300861, 7.340095, 4.043693], [3.978663, 4.497412, 4.3641], [3.981785, 1.707822, 15.052493], [5.986288, 3.545571, 13.781275], [3.989976, 5.350475, 13.059399], [3.985205, 2.631321, 12.134847], [5.984312, 4.452719, 11.189303], [1.99415, 1.729065, 10.308574], [4.008759, 3.498854, 9.465374], [5.987688, 5.279116, 8.512785], [5.989222, 2.564073, 7.300405], [3.922298, 4.430447, 6.922989], [5.99055, 5.908348, 5.756113], [7.964143, 8.001179, 16.329969], [7.963965, 5.339125, 17.063261], [5.958426, 7.105562, 17.985935], [5.957077, 4.455582, 18.950136], [7.955176, 6.217417, 19.797303], [5.97379, -0.921902, 20.729143], [5.993963, 1.844867, 0.935202], [7.953469, 3.573321, 1.838194], [7.907757, 0.923617, 2.808181], [5.990536, 2.426593, 4.096424], [5.989587, 0.086889, 3.845734], [5.97619, 6.184026, 15.05422], [7.967965, 8.016079, 13.76298], [5.983869, 0.882485, 13.037742], [5.985339, 7.120106, 12.082343], [7.973644, -0.004641, 11.14115], [3.995939, 6.225541, 10.294641], [5.987519, 7.976045, 9.348706], [7.894711, 0.847104, 8.394558], [7.904678, 7.149032, 7.455761], [5.989797, -0.104482, 6.081337], [8.26308, 1.918873, 5.66891], [1.974648, 3.535202, 16.342889], [1.975411, 0.871379, 17.058374], [7.958133, 2.646942, 17.986596], [7.957306, -0.010014, 18.928543], [1.979331, 1.75511, 19.79049], [7.955992, 3.546275, 20.705241], [7.986706, 6.308342, 1.015709], [1.999104, 8.077024, 1.806127], [2.000881, 5.519824, 2.8055], [7.679797, 7.342916, 4.04779], [8.006718, 4.50048, 4.362395], [7.966368, 1.709361, 15.050747], [1.987739, 3.543563, 13.782614], [7.976894, 5.35332, 13.058123], [7.985157, 2.633838, 12.129255], [1.99499, 4.454574, 11.177888], [5.98729, 1.74488, 10.254768], [7.96748, 3.502067, 9.465409], [1.994546, 5.405549, 8.533664], [1.994893, 2.643196, 7.715897], [8.056028, 4.431013, 6.921008], [1.997037, 6.320709, 5.613827]]}}, {"cell": "clean Σ9(221) tilt boundary", "dft_version": "0.2.0", "k_mesh": [6, 6, 2], "energy_eV": -51873.95274300951, "stress_GPa": [[0.6653, -0.0, -0.0], [-0.0, 0.4298, -0.0756], [-0.0, -0.0756, -0.1205]], "total_site_moment_bohr_magnetons": 0.0, "start_made_by": "relaxation in the learned potential PET-OMat", "start_angstrom": {"symbols": ["Al", "Al", "Al", "Al", "Al", "Al", "Al", "Al", "Al", "Al", "Al", "Al", "Al", "Al", "Al", "Al", "Al", "Al", "Al", "Al", "Al", "Al", "Al", "Al", "Al", "Al", "Al", "Al", "Al", "Al", "Al", "Al", "Al", "Al", "Al", "Al", "Al", "Al", "Al", "Al", "Al", "Al", "Al", "Al", "Al", "Al", "Al", "Al", "Al", "Al", "Al", "Al", "Al", "Al", "Al", "Al", "Al", "Al", "Al", "Al", "Al", "Al", "Al", "Al", "Al", "Al", "Al", "Al", "Al", "Al", "Al", "Al", "Al", "Al", "Al", "Al", "Al", "Al", "Al", "Al", "Al", "Al", "Al", "Al", "Al", "Al", "Al", "Al", "Al", "Al", "Al", "Al", "Al", "Al", "Al", "Al"], "cell": [[8.470856, 0.0, 0.0], [0.0, 8.470856, 0.0], [-0.0, -1.976533, 22.169873]], "positions": [[0.696981, 6.234235, 17.330133], [2.10879, 0.186205, 16.924385], [0.696981, 1.96728, 18.621892], [2.10879, 4.391044, 18.980704], [0.696981, -1.683618, 19.920353], [2.10879, 0.587889, 20.543976], [0.696981, 2.988031, 21.191383], [2.10879, 5.304702, 21.759375], [0.696981, 1.185464, 0.437215], [2.10879, 3.502134, 1.005208], [0.696981, 5.902277, 1.652615], [2.10879, 8.173784, 2.276238], [0.696981, 2.099122, 3.215887], [2.10879, 4.522885, 3.574698], [0.696981, 6.30396, 5.272205], [2.10879, 0.255931, 4.866457], [0.696981, 2.575184, 16.034259], [2.10879, 4.859469, 15.412936], [0.696981, -1.197228, 14.764753], [2.10879, 1.113983, 14.130154], [0.696981, 3.473735, 13.374828], [2.10879, 5.840253, 12.779496], [0.696981, -0.286709, 12.099228], [2.10879, 2.048191, 11.437266], [0.696981, 4.441974, 10.759324], [2.10879, 6.776875, 10.097363], [0.696981, 0.649913, 9.417095], [2.10879, 3.016431, 8.821762], [0.696981, 5.376183, 8.066436], [2.10879, 7.687393, 7.431838], [0.696981, 1.630697, 6.783655], [2.10879, 3.914982, 6.162332], [3.5206, 6.234235, 17.330133], [4.932409, 0.186205, 16.924385], [3.5206, 1.96728, 18.621892], [4.932409, 4.391044, 18.980704], [3.5206, -1.683618, 19.920353], [4.932409, 0.587889, 20.543976], [3.5206, 2.988031, 21.191383], [4.932409, 5.304702, 21.759375], [3.5206, 1.185464, 0.437215], [4.932409, 3.502134, 1.005208], [3.5206, 5.902277, 1.652615], [4.932409, 8.173784, 2.276238], [3.5206, 2.099122, 3.215887], [4.932409, 4.522885, 3.574698], [3.5206, 6.30396, 5.272205], [4.932409, 0.255931, 4.866457], [3.5206, 2.575184, 16.034259], [4.932409, 4.859469, 15.412936], [3.5206, -1.197228, 14.764753], [4.932409, 1.113983, 14.130154], [3.5206, 3.473735, 13.374828], [4.932409, 5.840253, 12.779496], [3.5206, -0.286709, 12.099228], [4.932409, 2.048191, 11.437266], [3.5206, 4.441974, 10.759324], [4.932409, 6.776875, 10.097363], [3.5206, 0.649913, 9.417095], [4.932409, 3.016431, 8.821762], [3.5206, 5.376183, 8.066436], [4.932409, 7.687393, 7.431838], [3.5206, 1.630697, 6.783655], [4.932409, 3.914982, 6.162332], [6.344218, 6.234235, 17.330133], [7.756028, 0.186205, 16.924385], [6.344218, 1.96728, 18.621892], [7.756028, 4.391044, 18.980704], [6.344218, -1.683618, 19.920353], [7.756028, 0.587889, 20.543976], [6.344218, 2.988031, 21.191383], [7.756028, 5.304702, 21.759375], [6.344218, 1.185464, 0.437215], [7.756028, 3.502134, 1.005208], [6.344218, 5.902277, 1.652615], [7.756028, 8.173784, 2.276238], [6.344218, 2.099122, 3.215887], [7.756028, 4.522885, 3.574698], [6.344218, 6.30396, 5.272205], [7.756028, 0.255931, 4.866457], [6.344218, 2.575184, 16.034259], [7.756028, 4.859469, 15.412936], [6.344218, -1.197228, 14.764753], [7.756028, 1.113983, 14.130154], [6.344218, 3.473735, 13.374828], [7.756028, 5.840253, 12.779496], [6.344218, -0.286709, 12.099228], [7.756028, 2.048191, 11.437266], [6.344218, 4.441974, 10.759324], [7.756028, 6.776875, 10.097363], [6.344218, 0.649913, 9.417095], [7.756028, 3.016431, 8.821762], [6.344218, 5.376183, 8.066436], [7.756028, 7.687393, 7.431838], [6.344218, 1.630697, 6.783655], [7.756028, 3.914982, 6.162332]]}, "relaxed_by_dft_angstrom": {"symbols": ["Al", "Al", "Al", "Al", "Al", "Al", "Al", "Al", "Al", "Al", "Al", "Al", "Al", "Al", "Al", "Al", "Al", "Al", "Al", "Al", "Al", "Al", "Al", "Al", "Al", "Al", "Al", "Al", "Al", "Al", "Al", "Al", "Al", "Al", "Al", "Al", "Al", "Al", "Al", "Al", "Al", "Al", "Al", "Al", "Al", "Al", "Al", "Al", "Al", "Al", "Al", "Al", "Al", "Al", "Al", "Al", "Al", "Al", "Al", "Al", "Al", "Al", "Al", "Al", "Al", "Al", "Al", "Al", "Al", "Al", "Al", "Al", "Al", "Al", "Al", "Al", "Al", "Al", "Al", "Al", "Al", "Al", "Al", "Al", "Al", "Al", "Al", "Al", "Al", "Al", "Al", "Al", "Al", "Al", "Al", "Al"], "cell": [[8.470856, 0.0, 0.0], [0.0, 8.470856, 0.0], [0.0, -1.976533, 22.169873]], "positions": [[0.696981, 6.229001, 17.336479], [2.10879, 0.177222, 16.872557], [0.696981, 1.940327, 18.605692], [2.10879, 4.371226, 19.00581], [0.696981, -1.684727, 19.921226], [2.10879, 0.599334, 20.554629], [0.696981, 2.985345, 21.175423], [2.10879, 5.308832, 21.767718], [0.696981, 1.181334, 0.428872], [2.10879, 3.50482, 1.021167], [0.696981, 5.890831, 1.641961], [2.10879, 8.174893, 2.275364], [0.696981, 2.118939, 3.190781], [2.10879, 4.549839, 3.590899], [0.696981, 6.312944, 5.324033], [2.10879, 0.261165, 4.860111], [0.696981, 2.576846, 16.02574], [2.10879, 4.871409, 15.406802], [0.696981, -1.206397, 14.759712], [2.10879, 1.113511, 14.11714], [0.696981, 3.477314, 13.383515], [2.10879, 5.834682, 12.773413], [0.696981, -0.284554, 12.097152], [2.10879, 2.055143, 11.438552], [0.696981, 4.435023, 10.758039], [2.10879, 6.774719, 10.099438], [0.696981, 0.655483, 9.423177], [2.10879, 3.012851, 8.813076], [0.696981, 5.376655, 8.079451], [2.10879, 7.696562, 7.436878], [0.696981, 1.618757, 6.789789], [2.10879, 3.913319, 6.170851], [3.5206, 6.229001, 17.336479], [4.932409, 0.177222, 16.872557], [3.5206, 1.940327, 18.605692], [4.932409, 4.371226, 19.00581], [3.5206, -1.684727, 19.921226], [4.932409, 0.599334, 20.554629], [3.5206, 2.985345, 21.175423], [4.932409, 5.308832, 21.767718], [3.5206, 1.181334, 0.428872], [4.932409, 3.50482, 1.021167], [3.5206, 5.890831, 1.641961], [4.932409, 8.174893, 2.275364], [3.5206, 2.118939, 3.190781], [4.932409, 4.549839, 3.590899], [3.5206, 6.312944, 5.324033], [4.932409, 0.261165, 4.860111], [3.5206, 2.576846, 16.02574], [4.932409, 4.871409, 15.406802], [3.5206, -1.206397, 14.759712], [4.932409, 1.113511, 14.11714], [3.5206, 3.477314, 13.383515], [4.932409, 5.834682, 12.773413], [3.5206, -0.284554, 12.097152], [4.932409, 2.055143, 11.438552], [3.5206, 4.435023, 10.758039], [4.932409, 6.774719, 10.099438], [3.5206, 0.655483, 9.423177], [4.932409, 3.012851, 8.813076], [3.5206, 5.376655, 8.079451], [4.932409, 7.696562, 7.436878], [3.5206, 1.618757, 6.789789], [4.932409, 3.913319, 6.170851], [6.344218, 6.229001, 17.336479], [7.756028, 0.177222, 16.872557], [6.344218, 1.940327, 18.605692], [7.756028, 4.371226, 19.00581], [6.344218, -1.684727, 19.921226], [7.756028, 0.599334, 20.554629], [6.344218, 2.985345, 21.175423], [7.756028, 5.308832, 21.767718], [6.344218, 1.181334, 0.428872], [7.756028, 3.50482, 1.021167], [6.344218, 5.890831, 1.641961], [7.756028, 8.174893, 2.275364], [6.344218, 2.118939, 3.190781], [7.756028, 4.549839, 3.590899], [6.344218, 6.312944, 5.324033], [7.756028, 0.261165, 4.860111], [6.344218, 2.576846, 16.02574], [7.756028, 4.871409, 15.406802], [6.344218, -1.206397, 14.759712], [7.756028, 1.113511, 14.11714], [6.344218, 3.477314, 13.383515], [7.756028, 5.834682, 12.773413], [6.344218, -0.284554, 12.097152], [7.756028, 2.055143, 11.438552], [6.344218, 4.435023, 10.758039], [7.756028, 6.774719, 10.099438], [6.344218, 0.655483, 9.423177], [7.756028, 3.012851, 8.813076], [6.344218, 5.376655, 8.079451], [7.756028, 7.696562, 7.436878], [6.344218, 1.618757, 6.789789], [7.756028, 3.913319, 6.170851]]}}, {"cell": "Σ9(221) tilt boundary with one B", "site": "interstitial, with like sites only 2.81 Å apart, 6 neighbours at 2.20–2.31 Å and the next at 3.16", "energy_from_the_grain_eV": -0.813, "k_mesh": [6, 6, 2], "energy_eV": -52029.87162215563, "stress_GPa": [[0.5715, -0.0, -0.0], [-0.0, 0.2086, 0.1547], [-0.0, 0.1547, -0.1306]], "total_site_moment_bohr_magnetons": 0.0, "start_made_by": "relaxation in the learned potential PET-OMat", "start_angstrom": {"symbols": ["Al", "Al", "Al", "Al", "Al", "Al", "Al", "Al", "Al", "Al", "Al", "Al", "Al", "Al", "Al", "Al", "Al", "Al", "Al", "Al", "Al", "Al", "Al", "Al", "Al", "Al", "Al", "Al", "Al", "Al", "Al", "Al", "Al", "Al", "Al", "Al", "Al", "Al", "Al", "Al", "Al", "Al", "Al", "Al", "Al", "Al", "Al", "Al", "Al", "Al", "Al", "Al", "Al", "Al", "Al", "Al", "Al", "Al", "Al", "Al", "Al", "Al", "Al", "Al", "Al", "Al", "Al", "Al", "Al", "Al", "Al", "Al", "Al", "Al", "Al", "Al", "Al", "Al", "Al", "Al", "Al", "Al", "Al", "Al", "Al", "Al", "Al", "Al", "Al", "Al", "Al", "Al", "Al", "Al", "Al", "Al", "B"], "cell": [[8.470856, 0.0, 0.0], [0.0, 8.470856, 0.0], [0.0, -1.976533, 22.169873]], "positions": [[0.709651, 6.326518, 17.375425], [2.130593, 0.271644, 16.763512], [0.751846, 1.90805, 18.619323], [2.108508, 4.346332, 18.920411], [0.755178, -1.867692, 20.004174], [2.11789, 0.506797, 20.56719], [0.691424, 2.876774, 21.179547], [2.124304, 5.163064, 21.829408], [0.686076, 1.094472, 0.397528], [2.106009, 3.414213, 1.024121], [0.695355, 5.802576, 1.680251], [2.101294, 8.090992, 2.304545], [0.696583, 2.0497, 3.152083], [2.105668, 4.45936, 3.614141], [0.697, 6.326056, 5.279273], [2.109052, 0.280331, 4.876252], [0.692828, 2.672271, 16.061633], [2.109923, 4.957559, 15.419537], [0.691387, -1.121599, 14.79188], [2.107407, 1.210551, 14.113992], [0.694737, 3.570988, 13.406353], [2.105017, 5.912622, 12.776152], [0.69622, -0.207342, 12.114292], [2.1078, 2.131956, 11.450636], [0.69455, 4.504294, 10.773405], [2.107997, 6.844427, 10.114651], [0.696711, 0.714796, 9.433751], [2.10774, 3.068839, 8.831356], [0.696218, 5.437763, 8.096649], [2.108976, 7.739185, 7.438978], [0.696014, 1.665505, 6.795643], [2.109761, 3.972502, 6.210034], [3.521074, 6.341869, 17.356867], [4.911555, 0.271644, 16.763512], [3.521074, 1.903998, 18.618216], [4.93364, 4.346332, 18.920411], [3.521074, -1.805237, 19.980105], [4.924257, 0.506797, 20.56719], [3.521074, 2.879995, 21.184236], [4.917843, 5.163064, 21.829408], [3.521074, 1.078036, 0.450218], [4.936139, 3.414213, 1.024121], [3.521074, 5.792293, 1.69399], [4.940854, 8.090992, 2.304545], [3.521074, 2.051884, 3.156373], [4.93648, 4.45936, 3.614141], [3.521074, 6.328354, 5.277904], [4.933096, 0.280331, 4.876252], [3.521074, 2.679351, 16.059086], [4.932225, 4.957559, 15.419537], [3.521074, -1.143802, 14.734745], [4.93474, 1.210551, 14.113992], [3.521074, 3.560962, 13.405622], [4.937131, 5.912622, 12.776152], [3.521074, -0.204515, 12.105673], [4.934348, 2.131956, 11.450636], [3.521074, 4.504524, 10.772793], [4.93415, 6.844427, 10.114651], [3.521074, 0.716424, 9.430128], [4.934408, 3.068839, 8.831356], [3.521074, 5.437782, 8.10051], [4.933172, 7.739185, 7.438978], [3.521074, 1.666067, 6.79904], [4.932387, 3.972502, 6.210034], [6.332496, 6.326518, 17.375425], [7.756502, 0.287025, 16.837118], [6.290301, 1.90805, 18.619323], [7.756502, 4.262417, 18.923101], [6.28697, -1.867692, 20.004174], [7.756502, 0.448393, 20.402002], [6.350723, 2.876774, 21.179547], [7.756502, 5.177484, 21.797325], [6.356072, 1.094472, 0.397528], [7.756502, 3.419142, 0.997225], [6.346793, 5.802576, 1.680251], [7.756502, 8.102381, 2.28064], [6.345565, 2.0497, 3.152083], [7.756502, 4.457678, 3.600896], [6.345147, 6.326056, 5.279273], [7.756502, 0.274385, 4.869119], [6.34932, 2.672271, 16.061633], [7.756502, 4.964296, 15.470685], [6.35076, -1.121599, 14.79188], [7.756502, 1.217478, 14.11094], [6.34741, 3.570988, 13.406353], [7.756502, 5.92168, 12.808441], [6.345928, -0.207342, 12.114292], [7.756502, 2.133153, 11.451999], [6.347598, 4.504294, 10.773405], [7.756502, 6.841137, 10.118693], [6.345437, 0.714796, 9.433751], [7.756502, 3.069033, 8.828923], [6.345929, 5.437763, 8.096649], [7.756502, 7.741342, 7.440128], [6.346134, 1.665505, 6.795643], [7.756502, 3.971927, 6.201817], [7.756502, -1.024306, 18.645203]]}, "relaxed_by_dft_angstrom": {"symbols": ["Al", "Al", "Al", "Al", "Al", "Al", "Al", "Al", "Al", "Al", "Al", "Al", "Al", "Al", "Al", "Al", "Al", "Al", "Al", "Al", "Al", "Al", "Al", "Al", "Al", "Al", "Al", "Al", "Al", "Al", "Al", "Al", "Al", "Al", "Al", "Al", "Al", "Al", "Al", "Al", "Al", "Al", "Al", "Al", "Al", "Al", "Al", "Al", "Al", "Al", "Al", "Al", "Al", "Al", "Al", "Al", "Al", "Al", "Al", "Al", "Al", "Al", "Al", "Al", "Al", "Al", "Al", "Al", "Al", "Al", "Al", "Al", "Al", "Al", "Al", "Al", "Al", "Al", "Al", "Al", "Al", "Al", "Al", "Al", "Al", "Al", "Al", "Al", "Al", "Al", "Al", "Al", "Al", "Al", "Al", "Al", "B"], "cell": [[8.470856, 0.0, 0.0], [0.0, 8.470856, 0.0], [0.0, -1.976533, 22.169873]], "positions": [[0.704201, 6.332443, 17.365567], [2.131141, 0.261894, 16.784596], [0.737642, 1.884246, 18.624477], [2.113396, 4.331119, 18.913878], [0.74405, -1.851486, 19.985295], [2.120779, 0.501079, 20.58504], [0.692058, 2.885404, 21.168928], [2.11844, 5.178542, 21.818404], [0.692834, 1.086817, 0.416859], [2.108404, 3.427448, 1.019523], [0.697478, 5.799949, 1.66785], [2.104534, 8.075467, 2.3135], [0.699442, 2.048178, 3.14753], [2.106526, 4.469805, 3.609372], [0.697056, 6.338384, 5.292867], [2.111645, 0.29652, 4.874709], [0.69686, 2.66725, 16.076794], [2.109295, 4.949026, 15.421545], [0.695956, -1.132267, 14.772098], [2.110141, 1.210003, 14.119652], [0.696381, 3.56144, 13.406886], [2.107606, 5.904974, 12.778159], [0.697369, -0.214807, 12.109274], [2.10752, 2.127206, 11.451025], [0.693807, 4.501742, 10.776416], [2.108421, 6.840482, 10.109602], [0.696363, 0.711648, 9.434063], [2.108208, 3.071858, 8.83354], [0.696505, 5.436586, 8.096385], [2.109476, 7.742073, 7.435645], [0.694943, 1.669202, 6.801672], [2.107819, 3.973772, 6.207596], [3.521074, 6.328036, 17.355242], [4.911006, 0.261894, 16.784596], [3.521074, 1.873939, 18.624197], [4.928752, 4.331119, 18.913878], [3.521074, -1.799604, 19.968348], [4.921369, 0.501079, 20.58504], [3.521074, 2.902678, 21.167617], [4.923708, 5.178542, 21.818404], [3.521074, 1.08345, 0.457171], [4.933744, 3.427448, 1.019523], [3.521074, 5.792715, 1.673363], [4.937614, 8.075467, 2.3135], [3.521074, 2.053482, 3.150161], [4.935622, 4.469805, 3.609372], [3.521074, 6.340076, 5.287663], [4.930503, 0.29652, 4.874709], [3.521074, 2.678219, 16.071937], [4.932852, 4.949026, 15.421545], [3.521074, -1.140972, 14.741415], [4.932007, 1.210003, 14.119652], [3.521074, 3.556809, 13.406534], [4.934542, 5.904974, 12.778159], [3.521074, -0.209113, 12.106092], [4.934628, 2.127206, 11.451025], [3.521074, 4.502867, 10.776153], [4.933726, 6.840482, 10.109602], [3.521074, 0.713357, 9.430261], [4.93394, 3.071858, 8.83354], [3.521074, 5.43534, 8.09679], [4.932672, 7.742073, 7.435645], [3.521074, 1.668883, 6.80223], [4.934328, 3.973772, 6.207596], [6.337947, 6.332443, 17.365567], [7.756502, 0.286468, 16.796522], [6.304506, 1.884246, 18.624477], [7.756502, 4.263257, 18.918237], [6.298098, -1.851486, 19.985295], [7.756502, 0.450977, 20.479444], [6.35009, 2.885404, 21.168928], [7.756502, 5.186643, 21.787116], [6.349314, 1.086817, 0.416859], [7.756502, 3.425064, 1.00068], [6.34467, 5.799949, 1.66785], [7.756502, 8.086781, 2.284301], [6.342706, 2.048178, 3.14753], [7.756502, 4.458809, 3.603574], [6.345092, 6.338384, 5.292867], [7.756502, 0.290627, 4.865695], [6.345288, 2.66725, 16.076794], [7.756502, 4.951315, 15.470626], [6.346192, -1.132267, 14.772098], [7.756502, 1.215904, 14.1142], [6.345767, 3.56144, 13.406886], [7.756502, 5.909472, 12.804646], [6.344779, -0.214807, 12.109274], [7.756502, 2.124153, 11.448426], [6.348341, 4.501742, 10.776416], [7.756502, 6.835688, 10.117152], [6.345785, 0.711648, 9.434063], [7.756502, 3.071679, 8.828685], [6.345643, 5.436586, 8.096385], [7.756502, 7.74291, 7.439138], [6.347205, 1.669202, 6.801672], [7.756502, 3.972612, 6.202278], [7.756502, -0.924871, 18.628616]]}}, {"cell": "Σ9(221) tilt boundary with one B", "site": "interstitial, with like sites only 2.81 Å apart, 7 neighbours at 2.16–2.46 Å and the next at 3.53", "energy_from_the_grain_eV": -0.704, "k_mesh": [6, 6, 2], "energy_eV": -52029.76257625208, "stress_GPa": [[0.455, -0.0, -0.0], [-0.0, 0.194, -0.2733], [-0.0, -0.2733, -0.1504]], "total_site_moment_bohr_magnetons": 0.0, "start_made_by": "relaxation in the learned potential PET-OMat", "start_angstrom": {"symbols": ["Al", "Al", "Al", "Al", "Al", "Al", "Al", "Al", "Al", "Al", "Al", "Al", "Al", "Al", "Al", "Al", "Al", "Al", "Al", "Al", "Al", "Al", "Al", "Al", "Al", "Al", "Al", "Al", "Al", "Al", "Al", "Al", "Al", "Al", "Al", "Al", "Al", "Al", "Al", "Al", "Al", "Al", "Al", "Al", "Al", "Al", "Al", "Al", "Al", "Al", "Al", "Al", "Al", "Al", "Al", "Al", "Al", "Al", "Al", "Al", "Al", "Al", "Al", "Al", "Al", "Al", "Al", "Al", "Al", "Al", "Al", "Al", "Al", "Al", "Al", "Al", "Al", "Al", "Al", "Al", "Al", "Al", "Al", "Al", "Al", "Al", "Al", "Al", "Al", "Al", "Al", "Al", "Al", "Al", "Al", "Al", "B"], "cell": [[8.470856, 0.0, 0.0], [0.0, 8.470856, 0.0], [0.0, -1.976533, 22.169873]], "positions": [[0.662088, 6.327972, 17.349306], [2.104573, 0.208572, 16.880658], [0.676981, 1.97421, 18.602281], [2.052369, 4.447686, 19.018084], [0.698437, -1.626729, 19.936936], [2.117404, 0.668854, 20.528244], [0.696486, 3.023324, 21.175833], [2.106146, 5.352502, 21.780167], [0.70255, 1.229303, 0.435015], [2.113912, 3.548664, 1.012282], [0.695859, 5.923886, 1.645167], [2.110003, 8.210454, 2.277734], [0.699507, 2.145462, 3.208453], [2.111276, 4.578243, 3.590653], [0.697477, 6.31275, 5.340794], [2.108043, 0.256832, 4.8665], [0.672208, 2.500468, 15.985732], [2.121633, 4.808268, 15.582506], [0.702336, -1.24547, 14.754556], [2.093612, 1.053238, 14.064205], [0.707194, 3.459846, 13.404975], [2.109095, 5.801449, 12.804451], [0.695724, -0.324369, 12.075391], [2.115978, 2.042641, 11.446929], [0.698666, 4.408825, 10.767382], [2.110632, 6.742065, 10.107509], [0.699133, 0.636739, 9.428059], [2.109845, 2.995207, 8.813981], [0.698605, 5.357799, 8.081362], [2.110118, 7.683153, 7.446596], [0.697108, 1.607296, 6.796254], [2.108684, 3.898402, 6.164793], [3.521074, 6.300133, 17.407804], [4.937574, 0.208572, 16.880658], [3.521074, 2.078838, 18.529504], [4.989778, 4.447686, 19.018084], [3.521074, -1.62102, 19.969666], [4.924743, 0.668854, 20.528244], [3.521074, 3.044907, 21.126761], [4.936001, 5.352502, 21.780167], [3.521074, 1.231464, 0.449163], [4.928235, 3.548664, 1.012282], [3.521074, 5.919898, 1.627843], [4.932145, 8.210454, 2.277734], [3.521074, 2.146759, 3.22407], [4.930871, 4.578243, 3.590653], [3.521074, 6.311843, 5.340303], [4.934104, 0.256832, 4.8665], [3.521074, 2.421952, 15.916814], [4.920514, 4.808268, 15.582506], [3.521074, -1.278776, 14.801691], [4.948536, 1.053238, 14.064205], [3.521074, 3.491403, 13.433431], [4.933052, 5.801449, 12.804451], [3.521074, -0.325436, 12.089566], [4.926169, 2.042641, 11.446929], [3.521074, 4.409994, 10.768893], [4.931515, 6.742065, 10.107509], [3.521074, 0.635684, 9.43058], [4.932302, 2.995207, 8.813981], [3.521074, 5.356434, 8.081778], [4.932029, 7.683153, 7.446596], [3.521074, 1.607355, 6.794892], [4.933463, 3.898402, 6.164793], [6.38006, 6.327972, 17.349306], [7.756502, 0.196322, 16.85855], [6.365166, 1.97421, 18.602281], [7.756502, 4.40742, 18.965319], [6.34371, -1.626729, 19.936936], [7.756502, 0.654552, 20.571011], [6.345662, 3.023324, 21.175833], [7.756502, 5.342571, 21.756765], [6.339598, 1.229303, 0.435015], [7.756502, 3.541583, 1.034058], [6.346288, 5.923886, 1.645167], [7.756502, 8.212358, 2.271149], [6.34264, 2.145462, 3.208453], [7.756502, 4.577848, 3.595406], [6.34467, 6.31275, 5.340794], [7.756502, 0.259378, 4.863719], [6.369939, 2.500468, 15.985732], [7.756502, 4.835234, 15.485121], [6.339811, -1.24547, 14.754556], [7.756502, 1.065918, 14.076718], [6.334954, 3.459846, 13.404975], [7.756502, 5.792902, 12.799052], [6.346424, -0.324369, 12.075391], [7.756502, 2.036961, 11.441762], [6.343481, 4.408825, 10.767382], [7.756502, 6.741139, 10.099264], [6.343014, 0.636739, 9.428059], [7.756502, 2.997347, 8.816109], [6.343542, 5.357799, 8.081362], [7.756502, 7.684012, 7.446282], [6.345039, 1.607296, 6.796254], [7.756502, 3.898752, 6.166618], [3.521074, 4.049331, 17.356454]]}, "relaxed_by_dft_angstrom": {"symbols": ["Al", "Al", "Al", "Al", "Al", "Al", "Al", "Al", "Al", "Al", "Al", "Al", "Al", "Al", "Al", "Al", "Al", "Al", "Al", "Al", "Al", "Al", "Al", "Al", "Al", "Al", "Al", "Al", "Al", "Al", "Al", "Al", "Al", "Al", "Al", "Al", "Al", "Al", "Al", "Al", "Al", "Al", "Al", "Al", "Al", "Al", "Al", "Al", "Al", "Al", "Al", "Al", "Al", "Al", "Al", "Al", "Al", "Al", "Al", "Al", "Al", "Al", "Al", "Al", "Al", "Al", "Al", "Al", "Al", "Al", "Al", "Al", "Al", "Al", "Al", "Al", "Al", "Al", "Al", "Al", "Al", "Al", "Al", "Al", "Al", "Al", "Al", "Al", "Al", "Al", "Al", "Al", "Al", "Al", "Al", "Al", "B"], "cell": [[8.470856, 0.0, 0.0], [0.0, 8.470856, 0.0], [0.0, -1.976533, 22.169873]], "positions": [[0.662676, 6.295276, 17.341981], [2.104921, 0.1997, 16.879723], [0.675742, 1.967182, 18.600782], [2.066786, 4.457088, 19.064882], [0.694815, -1.624494, 19.930081], [2.111602, 0.65544, 20.535413], [0.693994, 3.027502, 21.181623], [2.105416, 5.362727, 21.782181], [0.701687, 1.233728, 0.434789], [2.111843, 3.54671, 1.018429], [0.695547, 5.933377, 1.643842], [2.109248, 8.21904, 2.276086], [0.698989, 2.147907, 3.206407], [2.108849, 4.58133, 3.589946], [0.696972, 6.31202, 5.347104], [2.108925, 0.261785, 4.867213], [0.670829, 2.5088, 15.984805], [2.126005, 4.81355, 15.514558], [0.697743, -1.236637, 14.754217], [2.097461, 1.058837, 14.081501], [0.700752, 3.454045, 13.391892], [2.105711, 5.799063, 12.803475], [0.699948, -0.326486, 12.085477], [2.1105, 2.030106, 11.440531], [0.699158, 4.415419, 10.769589], [2.11197, 6.744248, 10.105428], [0.701036, 0.63319, 9.428937], [2.109891, 2.99536, 8.818453], [0.69912, 5.353789, 8.080447], [2.110659, 7.682983, 7.444748], [0.693931, 1.605004, 6.795523], [2.106889, 3.893097, 6.161883], [3.521074, 6.286547, 17.384759], [4.937227, 0.1997, 16.879723], [3.521074, 2.071283, 18.560301], [4.975361, 4.457088, 19.064882], [3.521074, -1.617674, 19.947345], [4.930546, 0.65544, 20.535413], [3.521074, 3.029531, 21.18287], [4.936731, 5.362727, 21.782181], [3.521074, 1.228897, 0.439523], [4.930305, 3.54671, 1.018429], [3.521074, 5.935378, 1.645765], [4.932899, 8.21904, 2.276086], [3.521074, 2.144958, 3.215266], [4.933298, 4.58133, 3.589946], [3.521074, 6.313744, 5.333317], [4.933222, 0.261785, 4.867213], [3.521074, 2.448137, 15.930784], [4.916143, 4.81355, 15.514558], [3.521074, -1.252006, 14.793716], [4.944686, 1.058837, 14.081501], [3.521074, 3.457592, 13.399417], [4.936436, 5.799063, 12.803475], [3.521074, -0.328987, 12.089491], [4.931647, 2.030106, 11.440531], [3.521074, 4.410559, 10.771411], [4.930177, 6.744248, 10.105428], [3.521074, 0.633099, 9.428204], [4.932256, 2.99536, 8.818453], [3.521074, 5.354408, 8.077171], [4.931488, 7.682983, 7.444748], [3.521074, 1.605159, 6.796827], [4.935259, 3.893097, 6.161883], [6.379472, 6.295276, 17.341981], [7.756502, 0.176343, 16.846553], [6.366406, 1.967182, 18.600782], [7.756502, 4.403748, 18.995332], [6.347332, -1.624494, 19.930081], [7.756502, 0.656456, 20.578789], [6.348154, 3.027502, 21.181623], [7.756502, 5.350602, 21.759379], [6.340461, 1.233728, 0.434789], [7.756502, 3.550133, 1.038573], [6.3466, 5.933377, 1.643842], [7.756502, 8.222419, 2.265416], [6.343158, 2.147907, 3.206407], [7.756502, 4.586195, 3.595804], [6.345175, 6.31202, 5.347104], [7.756502, 0.259714, 4.860943], [6.371319, 2.5088, 15.984805], [7.756502, 4.839089, 15.442317], [6.344405, -1.236637, 14.754217], [7.756502, 1.072045, 14.084364], [6.341395, 3.454045, 13.391892], [7.756502, 5.802281, 12.790838], [6.342199, -0.326486, 12.085477], [7.756502, 2.032139, 11.441592], [6.34299, 4.415419, 10.769589], [7.756502, 6.748919, 10.099802], [6.341112, 0.63319, 9.428937], [7.756502, 2.998049, 8.820027], [6.343027, 5.353789, 8.080447], [7.756502, 7.682889, 7.444942], [6.348216, 1.605004, 6.795523], [7.756502, 3.894676, 6.164771], [3.521074, 4.042447, 17.392198]]}}, {"cell": "Σ9(221) tilt boundary with one B", "site": "interstitial, with like sites only 2.81 Å apart, 6 neighbours at 2.17–2.28 Å and the next at 3.25", "energy_from_the_grain_eV": -0.416, "k_mesh": [6, 6, 2], "energy_eV": -52029.47402056828, "stress_GPa": [[0.4477, -0.0, -0.0], [-0.0, -0.0684, 0.246], [-0.0, 0.246, -0.2294]], "total_site_moment_bohr_magnetons": 0.0, "start_made_by": "relaxation in the learned potential PET-OMat", "start_angstrom": {"symbols": ["Al", "Al", "Al", "Al", "Al", "Al", "Al", "Al", "Al", "Al", "Al", "Al", "Al", "Al", "Al", "Al", "Al", "Al", "Al", "Al", "Al", "Al", "Al", "Al", "Al", "Al", "Al", "Al", "Al", "Al", "Al", "Al", "Al", "Al", "Al", "Al", "Al", "Al", "Al", "Al", "Al", "Al", "Al", "Al", "Al", "Al", "Al", "Al", "Al", "Al", "Al", "Al", "Al", "Al", "Al", "Al", "Al", "Al", "Al", "Al", "Al", "Al", "Al", "Al", "Al", "Al", "Al", "Al", "Al", "Al", "Al", "Al", "Al", "Al", "Al", "Al", "Al", "Al", "Al", "Al", "Al", "Al", "Al", "Al", "Al", "Al", "Al", "Al", "Al", "Al", "Al", "Al", "Al", "Al", "Al", "Al", "B"], "cell": [[8.470856, 0.0, 0.0], [0.0, 8.470856, 0.0], [0.0, -1.976533, 22.169873]], "positions": [[0.700326, 6.294673, 17.355282], [2.085522, 0.240071, 16.736983], [0.704762, 1.816868, 18.63693], [2.112321, 4.193583, 18.608261], [0.664439, -1.740265, 19.942951], [2.077785, 0.517559, 20.644369], [0.666122, 2.89577, 21.189], [2.090626, 5.238444, 21.765563], [0.689231, 1.104853, 0.473258], [2.090727, 3.438744, 1.080595], [0.704197, 5.823793, 1.650459], [2.115885, 8.103669, 2.307499], [0.692833, 2.08652, 3.206038], [2.10596, 4.516989, 3.627105], [0.698078, 6.331743, 5.321798], [2.108548, 0.278816, 4.884386], [0.689735, 2.674132, 16.085395], [2.09996, 4.9477, 15.406586], [0.691121, -1.15188, 14.734441], [2.114857, 1.214711, 14.135603], [0.697707, 3.541294, 13.410197], [2.108954, 5.891964, 12.771228], [0.70057, -0.211657, 12.11017], [2.109645, 2.122523, 11.452031], [0.69678, 4.488229, 10.772256], [2.108673, 6.829499, 10.113615], [0.696947, 0.705705, 9.435553], [2.108624, 3.056932, 8.833152], [0.696531, 5.423107, 8.100939], [2.108215, 7.732886, 7.449937], [0.69623, 1.655593, 6.803596], [2.110213, 3.955235, 6.209005], [3.521074, 6.371384, 17.249689], [4.956625, 0.240071, 16.736983], [3.521074, 1.647195, 18.62984], [4.929827, 4.193583, 18.608261], [3.521074, -1.670905, 19.839867], [4.964362, 0.517559, 20.644369], [3.521074, 2.804761, 21.244433], [4.951521, 5.238444, 21.765563], [3.521074, 1.11494, 0.45572], [4.95142, 3.438744, 1.080595], [3.521074, 5.825546, 1.686707], [4.926262, 8.103669, 2.307499], [3.521074, 2.077804, 3.1895], [4.936188, 4.516989, 3.627105], [3.521074, 6.331688, 5.329814], [4.9336, 0.278816, 4.884386], [3.521074, 2.727887, 16.175834], [4.942187, 4.9477, 15.406586], [3.521074, -1.137797, 14.709478], [4.92729, 1.214711, 14.135603], [3.521074, 3.537854, 13.430633], [4.933193, 5.891964, 12.771228], [3.521074, -0.20901, 12.092492], [4.932503, 2.122523, 11.452031], [3.521074, 4.48591, 10.778806], [4.933474, 6.829499, 10.113615], [3.521074, 0.70527, 9.430874], [4.933523, 3.056932, 8.833152], [3.521074, 5.422093, 8.104494], [4.933932, 7.732886, 7.449937], [3.521074, 1.657063, 6.805479], [4.931934, 3.955235, 6.209005], [6.341821, 6.294673, 17.355282], [7.756502, 0.221119, 16.803374], [6.337385, 1.816868, 18.63693], [7.756502, 4.299084, 18.972106], [6.377709, -1.740265, 19.942951], [7.756502, 0.522618, 20.614262], [6.376025, 2.89577, 21.189], [7.756502, 5.219546, 21.753455], [6.352916, 1.104853, 0.473258], [7.756502, 3.447939, 1.065196], [6.337951, 5.823793, 1.650459], [7.756502, 8.083194, 2.303972], [6.349314, 2.08652, 3.206038], [7.756502, 4.528439, 3.623924], [6.344069, 6.331743, 5.321798], [7.756502, 0.275329, 4.875748], [6.352413, 2.674132, 16.085395], [7.756502, 4.953222, 15.416766], [6.351026, -1.15188, 14.734441], [7.756502, 1.199704, 14.13083], [6.34444, 3.541294, 13.410197], [7.756502, 5.892279, 12.768594], [6.341577, -0.211657, 12.11017], [7.756502, 2.118109, 11.454691], [6.345367, 4.488229, 10.772256], [7.756502, 6.832559, 10.114587], [6.3452, 0.705705, 9.435553], [7.756502, 3.057707, 8.832516], [6.345616, 5.423107, 8.100939], [7.756502, 7.733444, 7.447721], [6.345917, 1.655593, 6.803596], [7.756502, 3.954299, 6.204409], [3.521074, 4.658927, 20.205896]]}, "relaxed_by_dft_angstrom": {"symbols": ["Al", "Al", "Al", "Al", "Al", "Al", "Al", "Al", "Al", "Al", "Al", "Al", "Al", "Al", "Al", "Al", "Al", "Al", "Al", "Al", "Al", "Al", "Al", "Al", "Al", "Al", "Al", "Al", "Al", "Al", "Al", "Al", "Al", "Al", "Al", "Al", "Al", "Al", "Al", "Al", "Al", "Al", "Al", "Al", "Al", "Al", "Al", "Al", "Al", "Al", "Al", "Al", "Al", "Al", "Al", "Al", "Al", "Al", "Al", "Al", "Al", "Al", "Al", "Al", "Al", "Al", "Al", "Al", "Al", "Al", "Al", "Al", "Al", "Al", "Al", "Al", "Al", "Al", "Al", "Al", "Al", "Al", "Al", "Al", "Al", "Al", "Al", "Al", "Al", "Al", "Al", "Al", "Al", "Al", "Al", "Al", "B"], "cell": [[8.470856, 0.0, 0.0], [0.0, 8.470856, 0.0], [0.0, -1.976533, 22.169873]], "positions": [[0.686324, 6.349293, 17.357067], [2.082952, 0.264518, 16.762566], [0.688508, 1.795907, 18.664566], [2.098762, 4.142258, 18.354164], [0.666882, -1.730787, 19.955113], [2.080164, 0.512546, 20.655285], [0.668998, 2.892545, 21.207294], [2.124673, 5.21299, 21.707223], [0.69062, 1.095535, 0.485827], [2.099582, 3.425908, 1.081461], [0.703076, 5.826374, 1.64098], [2.11, 8.092549, 2.302963], [0.695873, 2.077986, 3.217076], [2.109991, 4.525689, 3.619759], [0.699817, 6.334516, 5.330834], [2.1097, 0.278187, 4.880769], [0.687477, 2.677668, 16.108868], [2.106161, 4.952881, 15.453047], [0.695768, -1.14264, 14.744214], [2.109141, 1.215735, 14.138893], [0.698214, 3.550525, 13.428198], [2.108455, 5.898522, 12.784497], [0.697627, -0.211871, 12.114664], [2.111794, 2.124797, 11.463482], [0.696199, 4.489779, 10.785294], [2.108491, 6.829491, 10.120979], [0.698838, 0.707768, 9.444408], [2.10778, 3.056298, 8.839638], [0.697881, 5.421357, 8.107327], [2.109508, 7.732981, 7.455466], [0.697986, 1.654159, 6.802125], [2.110608, 3.954195, 6.210287], [3.521074, 6.442407, 17.272601], [4.959196, 0.264518, 16.762566], [3.521074, 1.652109, 18.646059], [4.943385, 4.142258, 18.354164], [3.521074, -1.668083, 19.876551], [4.961983, 0.512546, 20.655285], [3.521074, 2.814629, 21.249077], [4.917475, 5.21299, 21.707223], [3.521074, 1.082918, 0.457028], [4.942566, 3.425908, 1.081461], [3.521074, 5.83493, 1.659289], [4.932148, 8.092549, 2.302963], [3.521074, 2.072107, 3.196263], [4.932157, 4.525689, 3.619759], [3.521074, 6.336161, 5.341621], [4.932447, 0.278187, 4.880769], [3.521074, 2.68833, 16.164087], [4.935987, 4.952881, 15.453047], [3.521074, -1.132048, 14.726465], [4.933006, 1.215735, 14.138893], [3.521074, 3.551873, 13.448332], [4.933692, 5.898522, 12.784497], [3.521074, -0.209226, 12.101265], [4.930354, 2.124797, 11.463482], [3.521074, 4.485953, 10.78818], [4.933657, 6.829491, 10.120979], [3.521074, 0.705054, 9.442888], [4.934368, 3.056298, 8.839638], [3.521074, 5.421211, 8.109482], [4.93264, 7.732981, 7.455466], [3.521074, 1.653643, 6.807139], [4.93154, 3.954195, 6.210287], [6.355823, 6.349293, 17.357067], [7.756502, 0.262784, 16.803576], [6.35364, 1.795907, 18.664566], [7.756502, 4.303853, 18.961899], [6.375265, -1.730787, 19.955113], [7.756502, 0.505138, 20.65176], [6.37315, 2.892545, 21.207294], [7.756502, 5.220683, 21.755098], [6.351527, 1.095535, 0.485827], [7.756502, 3.44274, 1.074713], [6.339072, 5.826374, 1.64098], [7.756502, 8.080915, 2.308817], [6.346275, 2.077986, 3.217076], [7.756502, 4.527658, 3.619289], [6.34233, 6.334516, 5.330834], [7.756502, 0.273957, 4.878383], [6.35467, 2.677668, 16.108868], [7.756502, 4.958203, 15.442103], [6.346379, -1.14264, 14.744214], [7.756502, 1.207057, 14.134824], [6.343934, 3.550525, 13.428198], [7.756502, 5.895018, 12.784932], [6.344521, -0.211871, 12.114664], [7.756502, 2.120195, 11.463056], [6.345949, 4.489779, 10.785294], [7.756502, 6.831834, 10.121861], [6.343309, 0.707768, 9.444408], [7.756502, 3.060462, 8.840506], [6.344267, 5.421357, 8.107327], [7.756502, 7.735244, 7.454606], [6.344162, 1.654159, 6.802125], [7.756502, 3.954868, 6.206295], [3.521074, 4.596911, 20.013357]]}}, {"cell": "Σ9(221) tilt boundary with one B", "site": "in place of one Al, 0.8 Å from site 2, with like sites only 2.82 Å apart, 7 neighbours at 2.23–2.38 Å and the next at 3.35", "energy_from_the_grain_eV": -0.215, "k_mesh": [6, 6, 2], "energy_eV": -51488.82798296845, "stress_GPa": [[1.1126, -0.0239, -0.1186], [-0.0239, 0.9085, -0.1428], [-0.1186, -0.1428, 0.7467]], "total_site_moment_bohr_magnetons": 0.0, "start_made_by": "relaxation in the learned potential PET-OMat", "start_angstrom": {"symbols": ["Al", "Al", "Al", "Al", "Al", "Al", "Al", "Al", "Al", "Al", "Al", "Al", "Al", "Al", "Al", "Al", "Al", "Al", "Al", "Al", "Al", "Al", "Al", "Al", "Al", "Al", "Al", "Al", "Al", "Al", "Al", "Al", "Al", "Al", "Al", "Al", "Al", "Al", "Al", "Al", "Al", "Al", "Al", "Al", "Al", "Al", "Al", "Al", "Al", "Al", "Al", "Al", "Al", "Al", "Al", "Al", "Al", "Al", "Al", "Al", "Al", "Al", "Al", "Al", "Al", "Al", "Al", "Al", "Al", "Al", "Al", "Al", "Al", "Al", "Al", "B", "Al", "Al", "Al", "Al", "Al", "Al", "Al", "Al", "Al", "Al", "Al", "Al", "Al", "Al", "Al", "Al", "Al", "Al", "Al", "Al"], "cell": [[8.470856, 0.0, 0.0], [0.0, 8.470856, 0.0], [0.0, -1.976533, 22.169873]], "positions": [[0.719653, 6.196551, 17.349097], [2.119669, 0.140628, 16.847836], [0.658142, 1.825525, 18.624631], [2.104482, 4.294867, 18.9817], [0.636039, -1.649905, 19.914843], [2.063797, 0.596599, 20.638663], [0.646315, 2.931012, 21.144521], [2.072825, 5.271243, 21.663767], [0.567586, 1.136727, 0.444743], [2.005217, 3.406309, 1.201715], [0.569415, 5.836652, 1.482168], [1.721921, 8.107522, 2.272763], [0.70893, 2.396171, 3.780996], [2.064105, 4.847084, 3.593346], [0.709138, 6.435752, 5.375862], [2.209326, 0.249596, 4.761924], [0.720689, 2.571034, 16.054702], [2.130733, 4.857779, 15.39273], [0.717141, -1.223376, 14.75404], [2.132451, 1.111011, 14.114056], [0.723044, 3.468847, 13.382916], [2.139197, 5.830813, 12.754586], [0.727779, -0.28543, 12.080159], [2.143346, 2.061795, 11.416434], [0.73768, 4.434841, 10.734706], [2.148784, 6.775134, 10.065146], [0.742537, 0.666618, 9.400364], [2.13871, 3.009514, 8.738992], [0.741427, 5.3793, 8.038728], [2.145589, 7.742454, 7.396863], [0.723247, 1.582522, 6.667565], [2.158272, 3.916608, 6.097145], [3.544205, 6.180291, 17.348821], [4.943713, 0.156351, 16.862881], [3.515203, 1.829621, 18.636991], [4.932729, 4.328761, 19.074934], [3.486143, -1.65613, 19.919584], [4.901248, 0.554533, 20.733405], [3.504871, 2.932319, 21.163435], [4.880834, 5.331988, 21.806145], [3.374194, 1.138276, 0.507891], [4.848132, 3.408201, 1.200945], [3.389704, 5.873639, 1.498446], [4.383314, 8.183055, 2.51395], [3.554754, 2.429036, 3.667164], [4.91538, 4.884672, 3.526245], [3.582299, 6.368781, 5.428135], [5.113874, 0.303065, 4.895969], [3.541356, 2.570152, 16.056828], [4.960497, 4.857347, 15.403716], [3.543948, -1.221285, 14.756516], [4.958129, 1.112185, 14.119317], [3.549677, 3.467592, 13.381067], [4.961582, 5.826252, 12.75837], [3.552433, -0.283312, 12.087625], [4.966793, 2.061609, 11.412378], [3.553924, 4.425779, 10.733461], [4.96971, 6.770902, 10.082068], [3.561097, 0.666854, 9.407485], [4.977573, 3.024244, 8.74707], [3.568813, 5.373538, 8.042916], [4.990025, 7.732166, 7.441446], [3.570871, 1.62962, 6.756488], [4.993918, 3.9018, 6.046511], [6.353366, 6.215483, 17.369094], [7.755253, 0.152056, 16.85203], [6.306505, 1.881381, 18.694931], [7.743287, 4.292944, 18.931142], [6.285616, -1.676844, 19.975014], [7.673808, 0.580403, 20.684709], [6.290962, 2.938846, 21.405425], [7.709892, 5.271137, 21.68469], [6.351846, 0.887621, 0.977944], [7.652928, 3.41119, 1.177142], [6.362877, 6.435113, 1.807421], [8.071441, 7.913223, 1.613538], [6.360008, 2.408794, 3.532584], [7.721427, 4.800094, 3.567235], [6.411604, 6.393891, 5.389883], [7.7115, -0.050121, 3.747642], [6.367736, 2.565606, 16.077189], [7.772597, 4.859092, 15.41527], [6.366284, -1.225088, 14.756638], [7.778842, 1.110041, 14.121028], [6.372469, 3.464112, 13.386974], [7.786126, 5.826768, 12.756865], [6.377933, -0.286982, 12.087616], [7.792202, 2.060931, 11.425927], [6.382257, 4.430903, 10.738784], [7.795701, 6.779833, 10.056988], [6.388715, 0.668827, 9.423949], [7.813083, 3.026464, 8.775349], [6.388703, 5.371957, 8.051039], [7.798377, 7.7569, 7.375556], [6.442773, 1.641249, 6.77653], [7.810788, 3.912436, 6.083047]]}, "relaxed_by_dft_angstrom": {"symbols": ["Al", "Al", "Al", "Al", "Al", "Al", "Al", "Al", "Al", "Al", "Al", "Al", "Al", "Al", "Al", "Al", "Al", "Al", "Al", "Al", "Al", "Al", "Al", "Al", "Al", "Al", "Al", "Al", "Al", "Al", "Al", "Al", "Al", "Al", "Al", "Al", "Al", "Al", "Al", "Al", "Al", "Al", "Al", "Al", "Al", "Al", "Al", "Al", "Al", "Al", "Al", "Al", "Al", "Al", "Al", "Al", "Al", "Al", "Al", "Al", "Al", "Al", "Al", "Al", "Al", "Al", "Al", "Al", "Al", "Al", "Al", "Al", "Al", "Al", "Al", "B", "Al", "Al", "Al", "Al", "Al", "Al", "Al", "Al", "Al", "Al", "Al", "Al", "Al", "Al", "Al", "Al", "Al", "Al", "Al", "Al"], "cell": [[8.470856, 0.0, 0.0], [0.0, 8.470856, 0.0], [0.0, -1.976533, 22.169873]], "positions": [[0.714093, 6.206856, 17.343044], [2.124353, 0.148179, 16.853671], [0.656407, 1.82511, 18.637934], [2.096952, 4.285165, 18.957751], [0.640158, -1.662906, 19.915919], [2.055076, 0.580486, 20.644413], [0.64254, 2.928877, 21.157232], [2.072697, 5.268424, 21.665614], [0.570869, 1.147424, 0.447259], [1.999976, 3.416721, 1.183527], [0.590578, 5.85875, 1.490901], [1.74329, 8.120559, 2.265008], [0.7175, 2.404844, 3.843494], [2.073733, 4.832219, 3.562912], [0.714801, 6.413096, 5.35119], [2.186931, 0.233133, 4.778823], [0.726357, 2.572531, 16.064044], [2.133968, 4.856571, 15.405584], [0.721201, -1.218303, 14.75413], [2.133993, 1.117559, 14.112302], [0.726337, 3.470955, 13.385618], [2.140579, 5.829436, 12.758021], [0.727304, -0.284573, 12.08089], [2.140694, 2.064439, 11.413279], [0.735879, 4.436701, 10.731482], [2.149586, 6.778899, 10.069359], [0.736538, 0.665394, 9.403393], [2.142038, 3.011933, 8.735676], [0.742416, 5.375512, 8.030155], [2.151426, 7.729067, 7.409311], [0.718984, 1.595759, 6.68553], [2.153475, 3.911849, 6.070365], [3.546146, 6.194264, 17.352043], [4.947143, 0.160772, 16.866709], [3.511933, 1.827314, 18.65404], [4.92478, 4.327896, 19.064055], [3.483538, -1.651733, 19.922387], [4.90704, 0.551977, 20.740284], [3.488633, 2.919544, 21.185287], [4.869697, 5.322506, 21.779803], [3.386976, 1.147492, 0.509587], [4.848164, 3.425148, 1.200052], [3.413987, 5.895184, 1.513935], [4.413832, 8.201097, 2.512989], [3.550043, 2.412676, 3.716112], [4.919388, 4.862339, 3.516606], [3.58037, 6.35576, 5.391052], [5.106901, 0.282241, 4.907168], [3.543188, 2.564462, 16.061726], [4.958783, 4.856313, 15.414186], [3.544443, -1.216504, 14.756442], [4.9595, 1.116952, 14.117476], [3.55034, 3.467487, 13.382609], [4.961569, 5.824957, 12.76305], [3.552671, -0.283497, 12.091858], [4.969315, 2.063967, 11.414308], [3.555213, 4.426276, 10.734478], [4.966447, 6.776042, 10.082686], [3.560974, 0.670244, 9.405615], [4.978073, 3.020901, 8.744036], [3.570259, 5.360028, 8.036635], [4.981573, 7.719684, 7.4421], [3.566247, 1.6335, 6.745242], [4.989542, 3.892974, 6.031386], [6.355967, 6.223335, 17.366447], [7.76051, 0.156593, 16.859356], [6.302985, 1.875501, 18.691658], [7.730538, 4.289081, 18.932437], [6.286774, -1.670802, 19.981957], [7.67607, 0.573848, 20.687222], [6.286914, 2.95239, 21.370747], [7.717091, 5.273859, 21.680393], [6.330569, 0.943649, 0.915165], [7.646468, 3.446076, 1.170717], [6.355486, 6.383645, 1.768127], [8.048347, 7.929449, 1.630711], [6.36478, 2.403431, 3.607019], [7.731326, 4.79387, 3.555644], [6.412215, 6.374863, 5.362101], [7.721583, -0.058913, 3.780623], [6.37176, 2.563838, 16.076698], [7.772909, 4.855706, 15.417996], [6.363828, -1.220149, 14.75843], [7.783628, 1.113901, 14.121326], [6.374863, 3.467163, 13.388519], [7.785673, 5.829018, 12.756889], [6.37929, -0.28759, 12.089567], [7.79103, 2.063311, 11.421291], [6.382092, 4.436016, 10.734927], [7.793143, 6.781225, 10.060236], [6.386185, 0.666863, 9.420117], [7.810558, 3.022977, 8.767806], [6.387586, 5.364932, 8.040893], [7.797035, 7.746955, 7.386506], [6.438942, 1.638889, 6.769325], [7.801451, 3.920097, 6.07046]]}}, {"cell": "clean Σ5(100) twist boundary", "dft_version": "0.2.0", "k_mesh": [6, 6, 3], "energy_eV": -54036.166328164334, "stress_GPa": [[-0.0822, -0.0, -0.0], [-0.0, -0.0822, -0.0], [-0.0, -0.0, 0.0607]], "total_site_moment_bohr_magnetons": 0.0, "start_made_by": "relaxation in the learned potential PET-OMat", "start_angstrom": {"symbols": ["Al", "Al", "Al", "Al", "Al", "Al", "Al", "Al", "Al", "Al", "Al", "Al", "Al", "Al", "Al", "Al", "Al", "Al", "Al", "Al", "Al", "Al", "Al", "Al", "Al", "Al", "Al", "Al", "Al", "Al", "Al", "Al", "Al", "Al", "Al", "Al", "Al", "Al", "Al", "Al", "Al", "Al", "Al", "Al", "Al", "Al", "Al", "Al", "Al", "Al", "Al", "Al", "Al", "Al", "Al", "Al", "Al", "Al", "Al", "Al", "Al", "Al", "Al", "Al", "Al", "Al", "Al", "Al", "Al", "Al", "Al", "Al", "Al", "Al", "Al", "Al", "Al", "Al", "Al", "Al", "Al", "Al", "Al", "Al", "Al", "Al", "Al", "Al", "Al", "Al", "Al", "Al", "Al", "Al", "Al", "Al", "Al", "Al", "Al", "Al"], "cell": [[8.470856, -2.823619, 0.0], [2.823619, 8.470856, 0.0], [0.0, 0.0, 20.58118]], "positions": [[8.517348, 2.844556, 16.66995], [2.781932, 2.82742, 16.66995], [2.834589, 5.615518, 16.66995], [8.473259, -2.81125, 16.311256], [8.464691, 0.056458, 16.66995], [9.920621, 4.264508, 18.564726], [4.254542, 4.212245, 18.564726], [7.044739, 1.459731, 18.564726], [1.37866, 1.407468, 18.564726], [9.885069, 1.424179, 18.669781], [8.473259, -2.81125, 0.010575], [8.441166, 0.01329, 0.010575], [8.47418, 2.868081, 0.010575], [2.8251, 2.803895, 0.010575], [2.858114, 5.658686, 0.010575], [1.37866, 1.407468, 2.037605], [9.885069, 1.424179, 1.93255], [9.920621, 4.264508, 2.037605], [4.254542, 4.212245, 2.037605], [7.044739, 1.459731, 2.037605], [2.781932, 2.82742, 3.932381], [2.834589, 5.615518, 3.932381], [5.64964, 2.835988, 4.291075], [8.464691, 0.056458, 3.932381], [8.517348, 2.844556, 3.932381], [3.141691, 6.536823, 14.222971], [8.15759, -0.864847, 14.222971], [7.596043, 3.151658, 14.222971], [9.885069, 1.424179, 14.581665], [3.703238, 2.520319, 14.222971], [7.943236, 1.160232, 12.328196], [1.678159, 2.305965, 12.328196], [9.621122, 3.366012, 12.328196], [3.356045, 4.511744, 12.328196], [5.64964, 2.835988, 12.22314], [9.885069, 1.424179, 10.301166], [3.654588, 2.527399, 10.301166], [3.13461, 6.488174, 10.301166], [8.16467, -0.816198, 10.301166], [7.644692, 3.144577, 10.301166], [3.356045, 4.511744, 8.274135], [8.473259, -2.81125, 8.379191], [7.943236, 1.160232, 8.274135], [1.678159, 2.305965, 8.274135], [9.621122, 3.366012, 8.274135], [8.15759, -0.864847, 6.37936], [7.596043, 3.151658, 6.37936], [9.885069, 1.424179, 6.020666], [3.703238, 2.520319, 6.37936], [3.141691, 6.536823, 6.37936], [2.870111, 0.020937, 16.66995], [8.42917, 5.651039, 16.66995], [5.658208, -0.03172, 16.66995], [5.64964, 2.835988, 16.311256], [5.641073, 5.703696, 16.66995], [4.273384, 1.44089, 18.564726], [7.078161, -1.434993, 18.564726], [4.22112, 7.106969, 18.564726], [7.025897, 4.231086, 18.564726], [4.237831, -1.39944, 18.669781], [5.64964, 2.835988, 0.010575], [5.617548, 5.660528, 0.010575], [2.826943, 0.044462, 0.010575], [8.472338, 5.627514, 0.010575], [5.681733, 0.011448, 0.010575], [7.025897, 4.231086, 2.037605], [4.237831, -1.39944, 1.93255], [4.273384, 1.44089, 2.037605], [7.078161, -1.434993, 2.037605], [4.22112, 7.106969, 2.037605], [8.42917, 5.651039, 3.932381], [5.658208, -0.03172, 3.932381], [0.002403, 0.012369, 4.291075], [5.641073, 5.703696, 3.932381], [2.870111, 0.020937, 3.932381], [5.96531, 0.889586, 14.222971], [5.333971, 4.782391, 14.222971], [1.948805, 0.328039, 14.222971], [4.237831, -1.39944, 14.581665], [9.350475, 5.343937, 14.222971], [5.119617, 6.80747, 12.328196], [7.325396, 5.129583, 12.328196], [3.973885, 0.542393, 12.328196], [6.179664, -1.135494, 12.328196], [0.002403, 0.012369, 12.22314], [4.237831, -1.39944, 10.301166], [9.301826, 5.351018, 10.301166], [5.958229, 0.840936, 10.301166], [5.341052, 4.83104, 10.301166], [1.997455, 0.320958, 10.301166], [6.179664, -1.135494, 8.274135], [5.64964, 2.835988, 8.379191], [5.119617, 6.80747, 8.274135], [7.325396, 5.129583, 8.274135], [3.973885, 0.542393, 8.274135], [5.333971, 4.782391, 6.37936], [1.948805, 0.328039, 6.37936], [4.237831, -1.39944, 6.020666], [9.350475, 5.343937, 6.37936], [5.96531, 0.889586, 6.37936]]}, "relaxed_by_dft_angstrom": {"symbols": ["Al", "Al", "Al", "Al", "Al", "Al", "Al", "Al", "Al", "Al", "Al", "Al", "Al", "Al", "Al", "Al", "Al", "Al", "Al", "Al", "Al", "Al", "Al", "Al", "Al", "Al", "Al", "Al", "Al", "Al", "Al", "Al", "Al", "Al", "Al", "Al", "Al", "Al", "Al", "Al", "Al", "Al", "Al", "Al", "Al", "Al", "Al", "Al", "Al", "Al", "Al", "Al", "Al", "Al", "Al", "Al", "Al", "Al", "Al", "Al", "Al", "Al", "Al", "Al", "Al", "Al", "Al", "Al", "Al", "Al", "Al", "Al", "Al", "Al", "Al", "Al", "Al", "Al", "Al", "Al", "Al", "Al", "Al", "Al", "Al", "Al", "Al", "Al", "Al", "Al", "Al", "Al", "Al", "Al", "Al", "Al", "Al", "Al", "Al", "Al"], "cell": [[8.470856, -2.823619, 0.0], [2.823619, 8.470856, 0.0], [0.0, 0.0, 20.58118]], "positions": [[8.516892, 2.835387, 16.662314], [2.782389, 2.836589, 16.662314], [2.825421, 5.615974, 16.662314], [8.473259, -2.811249, 16.359196], [8.47386, 0.056002, 16.662314], [9.909725, 4.260943, 18.573908], [4.250977, 4.223141, 18.573908], [7.048304, 1.448835, 18.573908], [1.389556, 1.411033, 18.573908], [9.885068, 1.424179, 18.658242], [8.473259, -2.811249, 0.010576], [8.453695, 0.012795, 0.010576], [8.473685, 2.855552, 0.010576], [2.825596, 2.816424, 0.010576], [2.845586, 5.659181, 0.010576], [1.389556, 1.411033, 2.028423], [9.885068, 1.424179, 1.944089], [9.909725, 4.260943, 2.028423], [4.250977, 4.223141, 2.028423], [7.048304, 1.448835, 2.028423], [2.782389, 2.836589, 3.940017], [2.825421, 5.615974, 3.940017], [5.64964, 2.835988, 4.243135], [8.47386, 0.056002, 3.940017], [8.516892, 2.835387, 3.940017], [3.134082, 6.541959, 14.230607], [8.165199, -0.869983, 14.230607], [7.590907, 3.144048, 14.230607], [9.885068, 1.424179, 14.533725], [3.708374, 2.527928, 14.230607], [7.933846, 1.153654, 12.319013], [1.684737, 2.296575, 12.319013], [9.614544, 3.375401, 12.319013], [3.365435, 4.518322, 12.319013], [5.64964, 2.835988, 12.234679], [9.885068, 1.424179, 10.301166], [3.66171, 2.53772, 10.301166], [3.12429, 6.495295, 10.301166], [8.174991, -0.823319, 10.301166], [7.637571, 3.134256, 10.301166], [3.365435, 4.518322, 8.283318], [8.473259, -2.811249, 8.367652], [7.933846, 1.153654, 8.283318], [1.684737, 2.296575, 8.283318], [9.614544, 3.375401, 8.283318], [8.165199, -0.869983, 6.371724], [7.590907, 3.144048, 6.371724], [9.885068, 1.424179, 6.068606], [3.708374, 2.527928, 6.371724], [3.134082, 6.541959, 6.371724], [2.869654, 0.011768, 16.662314], [8.429627, 5.660208, 16.662314], [5.649039, -0.031263, 16.662314], [5.64964, 2.835988, 16.359196], [5.650242, 5.703239, 16.662314], [4.262487, 1.437325, 18.573908], [7.074596, -1.424096, 18.573908], [4.224685, 7.096072, 18.573908], [7.036793, 4.234651, 18.573908], [4.237831, -1.39944, 18.658242], [5.64964, 2.835988, 0.010576], [5.630077, 5.660033, 0.010576], [2.826447, 0.031933, 0.010576], [8.472833, 5.640043, 0.010576], [5.669204, 0.011943, 0.010576], [7.036793, 4.234651, 2.028423], [4.237831, -1.39944, 1.944089], [4.262487, 1.437325, 2.028423], [7.074596, -1.424096, 2.028423], [4.224685, 7.096072, 2.028423], [8.429627, 5.660208, 3.940017], [5.649039, -0.031263, 3.940017], [0.002403, 0.01237, 4.243135], [5.650242, 5.703239, 3.940017], [2.869654, 0.011768, 3.940017], [5.957701, 0.894722, 14.230607], [5.34158, 4.777254, 14.230607], [1.943669, 0.32043, 14.230607], [4.237831, -1.39944, 14.533725], [9.355611, 5.351546, 14.230607], [5.110227, 6.800892, 12.319013], [7.331974, 5.120194, 12.319013], [3.967307, 0.551783, 12.319013], [6.189053, -1.128916, 12.319013], [0.002403, 0.01237, 12.234679], [4.237831, -1.39944, 10.301166], [9.308947, 5.361338, 10.301166], [5.947909, 0.848057, 10.301166], [5.351372, 4.823919, 10.301166], [1.990334, 0.310638, 10.301166], [6.189053, -1.128916, 8.283318], [5.64964, 2.835988, 8.367652], [5.110227, 6.800892, 8.283318], [7.331974, 5.120194, 8.283318], [3.967307, 0.551783, 8.283318], [5.34158, 4.777254, 6.371724], [1.943669, 0.32043, 6.371724], [4.237831, -1.39944, 6.068606], [9.355611, 5.351546, 6.371724], [5.957701, 0.894722, 6.371724]]}}, {"cell": "Σ5(100) twist boundary with one B", "site": "interstitial, with like sites only 2.52 Å apart, 7 neighbours at 2.15–2.65 Å and the next at 3.36", "energy_from_the_grain_eV": -0.649, "k_mesh": [6, 6, 3], "energy_eV": -54191.91387472168, "stress_GPa": [[-0.3599, 0.0715, -0.1422], [0.0715, -0.1961, 0.2788], [-0.1422, 0.2788, -0.3444]], "total_site_moment_bohr_magnetons": 0.0, "start_made_by": "relaxation in the learned potential PET-OMat", "start_angstrom": {"symbols": ["Al", "Al", "Al", "Al", "Al", "Al", "Al", "Al", "Al", "Al", "Al", "Al", "Al", "Al", "Al", "Al", "Al", "Al", "Al", "Al", "Al", "Al", "Al", "Al", "Al", "Al", "Al", "Al", "Al", "Al", "Al", "Al", "Al", "Al", "Al", "Al", "Al", "Al", "Al", "Al", "Al", "Al", "Al", "Al", "Al", "Al", "Al", "Al", "Al", "Al", "Al", "Al", "Al", "Al", "Al", "Al", "Al", "Al", "Al", "Al", "Al", "Al", "Al", "Al", "Al", "Al", "Al", "Al", "Al", "Al", "Al", "Al", "Al", "Al", "Al", "Al", "Al", "Al", "Al", "Al", "Al", "Al", "Al", "Al", "Al", "Al", "Al", "Al", "Al", "Al", "Al", "Al", "Al", "Al", "Al", "Al", "Al", "Al", "Al", "Al", "B"], "cell": [[8.470856, -2.823619, 0.0], [2.823619, 8.470856, 0.0], [0.0, 0.0, 20.58118]], "positions": [[8.597793, 2.726935, 16.676388], [2.762086, 2.657553, 16.65091], [2.873262, 5.558133, 16.547078], [8.489694, -2.842418, 16.373025], [8.537982, -0.016018, 16.686169], [9.968208, 4.156142, 18.584592], [4.303547, 4.086379, 18.504949], [7.109696, 1.324354, 18.613321], [1.412831, 1.273472, 18.619228], [9.975133, 1.324918, 18.652716], [8.507178, -2.91631, 0.023775], [8.514261, -0.083632, 0.025634], [8.528332, 2.743153, 0.020433], [2.87218, 2.711736, 0.026274], [2.892943, 5.555671, 0.024093], [1.429611, 1.320879, 2.024183], [9.940458, 1.342761, 1.961421], [9.952198, 4.167345, 2.048627], [4.286417, 4.137296, 2.043784], [7.084472, 1.362186, 2.035655], [2.806725, 2.748572, 3.954007], [2.879728, 5.542845, 3.98888], [5.647489, 2.801159, 4.237925], [8.526642, -0.012865, 3.923062], [8.541022, 2.753967, 3.941447], [3.035564, 6.703118, 14.163732], [8.096868, -0.761922, 14.228318], [7.551534, 3.27963, 14.292443], [9.771518, 1.517299, 14.43461], [3.710063, 2.742381, 14.229944], [7.864313, 1.278186, 12.320962], [1.638906, 2.410729, 12.325389], [9.527257, 3.510138, 12.28983], [3.293178, 4.656496, 12.27836], [5.61485, 2.968873, 12.253089], [9.826382, 1.522491, 10.291579], [3.62359, 2.651203, 10.304763], [3.07222, 6.61559, 10.293491], [8.131964, -0.703246, 10.291296], [7.588204, 3.2459, 10.29193], [3.322068, 4.618655, 8.301133], [8.447031, -2.704744, 8.357767], [7.88644, 1.253045, 8.271727], [1.643991, 2.390909, 8.275497], [9.565154, 3.468917, 8.286964], [8.11342, -0.789847, 6.371527], [7.56536, 3.241881, 6.338809], [9.852166, 1.449737, 6.084626], [3.68861, 2.626634, 6.401054], [3.082797, 6.618082, 6.383868], [2.879836, -0.137144, 16.697885], [8.481774, 5.513088, 16.663604], [5.689488, -0.184831, 16.606701], [5.851255, 2.575475, 16.482474], [5.770249, 5.572843, 16.693421], [4.292633, 1.30155, 18.596358], [7.109611, -1.515349, 18.578403], [4.267575, 6.933321, 18.584009], [7.110817, 4.125269, 18.640856], [4.305492, -1.497465, 18.684844], [5.678935, 2.736397, 0.031131], [5.678183, 5.558994, 0.029573], [2.866409, -0.081405, 0.026887], [8.5303, 5.542223, 0.028406], [5.721654, -0.079961, 0.02346], [7.082272, 4.145213, 2.025644], [4.292595, -1.479441, 1.953979], [4.302822, 1.344233, 2.047187], [7.111987, -1.507571, 2.043923], [4.256991, 7.005424, 2.036921], [8.454541, 5.577176, 3.952387], [5.702055, -0.100105, 3.983321], [-0.001893, -0.02602, 4.236014], [5.70387, 5.633, 3.922544], [2.891079, -0.072785, 3.935864], [5.870789, 0.974545, 14.215067], [5.260845, 4.92708, 14.191663], [1.960226, 0.519641, 14.320403], [4.152388, -1.37851, 14.525374], [9.30995, 5.506339, 14.193446], [5.056162, 6.954108, 12.322362], [7.289428, 5.240504, 12.30453], [3.904971, 0.680742, 12.314006], [6.136157, -0.998341, 12.287867], [-0.023931, 0.154203, 12.229169], [4.187204, -1.288432, 10.293888], [9.27173, 5.479111, 10.291257], [5.896874, 0.970272, 10.292985], [5.308402, 4.944967, 10.307595], [1.946012, 0.42598, 10.288928], [6.141721, -1.02959, 8.29219], [5.617784, 2.942746, 8.366819], [5.065659, 6.902304, 8.273163], [7.286566, 5.213286, 8.278176], [3.919078, 0.646834, 8.281834], [5.289381, 4.859599, 6.373582], [1.921098, 0.41945, 6.33254], [4.20599, -1.372196, 6.080668], [9.333944, 5.445843, 6.3986], [5.90665, 0.972856, 6.380753], [4.343491, 4.02839, 15.992736]]}, "relaxed_by_dft_angstrom": {"symbols": ["Al", "Al", "Al", "Al", "Al", "Al", "Al", "Al", "Al", "Al", "Al", "Al", "Al", "Al", "Al", "Al", "Al", "Al", "Al", "Al", "Al", "Al", "Al", "Al", "Al", "Al", "Al", "Al", "Al", "Al", "Al", "Al", "Al", "Al", "Al", "Al", "Al", "Al", "Al", "Al", "Al", "Al", "Al", "Al", "Al", "Al", "Al", "Al", "Al", "Al", "Al", "Al", "Al", "Al", "Al", "Al", "Al", "Al", "Al", "Al", "Al", "Al", "Al", "Al", "Al", "Al", "Al", "Al", "Al", "Al", "Al", "Al", "Al", "Al", "Al", "Al", "Al", "Al", "Al", "Al", "Al", "Al", "Al", "Al", "Al", "Al", "Al", "Al", "Al", "Al", "Al", "Al", "Al", "Al", "Al", "Al", "Al", "Al", "Al", "Al", "B"], "cell": [[8.470856, -2.823619, 0.0], [2.823619, 8.470856, 0.0], [0.0, 0.0, 20.58118]], "positions": [[8.578456, 2.732583, 16.666691], [2.776105, 2.687055, 16.668244], [2.859983, 5.540023, 16.613628], [8.502484, -2.887819, 16.384594], [8.53029, -0.033698, 16.691212], [9.945811, 4.156199, 18.589101], [4.303692, 4.109089, 18.565884], [7.119914, 1.329111, 18.609388], [1.423624, 1.28801, 18.608031], [9.959318, 1.328206, 18.663778], [8.5152, -2.920037, 0.020745], [8.508293, -0.086353, 0.027442], [8.523584, 2.750717, 0.024235], [2.875751, 2.715611, 0.026761], [2.89983, 5.558384, 0.024271], [1.432389, 1.314537, 2.028302], [9.9426, 1.343254, 1.959775], [9.950009, 4.167496, 2.04602], [4.289473, 4.136746, 2.045504], [7.083823, 1.358858, 2.040878], [2.809283, 2.746818, 3.954659], [2.87564, 5.538298, 3.984903], [5.66239, 2.796467, 4.247709], [8.528085, -0.015529, 3.919072], [8.541272, 2.755611, 3.938596], [3.043601, 6.681847, 14.198055], [8.09276, -0.769571, 14.229386], [7.561564, 3.264407, 14.263846], [9.785907, 1.516103, 14.462449], [3.691496, 2.722479, 14.19664], [7.87634, 1.269275, 12.321242], [1.637781, 2.410712, 12.319018], [9.55045, 3.499871, 12.296657], [3.303149, 4.65273, 12.26613], [5.615201, 2.950952, 12.228141], [9.826718, 1.532172, 10.295794], [3.618782, 2.643335, 10.298021], [3.07614, 6.614479, 10.290862], [8.126331, -0.708201, 10.30087], [7.596367, 3.240842, 10.292332], [3.318841, 4.621933, 8.293262], [8.441848, -2.705393, 8.359827], [7.889488, 1.251593, 8.268341], [1.642484, 2.392934, 8.282891], [9.567587, 3.47115, 8.277257], [8.116296, -0.788195, 6.371107], [7.563817, 3.242568, 6.338497], [9.849296, 1.478682, 6.08483], [3.682655, 2.627181, 6.402252], [3.091097, 6.621245, 6.377003], [2.902753, -0.099087, 16.685129], [8.459977, 5.520855, 16.668581], [5.705964, -0.165362, 16.62424], [5.833959, 2.610327, 16.483476], [5.730196, 5.590982, 16.687983], [4.305672, 1.318177, 18.597942], [7.111084, -1.527224, 18.59092], [4.266181, 6.973524, 18.575293], [7.090777, 4.127073, 18.626671], [4.292789, -1.494089, 18.670124], [5.688092, 2.730337, 0.031585], [5.674662, 5.558016, 0.024813], [2.868246, -0.076366, 0.021111], [8.51867, 5.539616, 0.025134], [5.714309, -0.083429, 0.020034], [7.071815, 4.13926, 2.031095], [4.286224, -1.480037, 1.954639], [4.30272, 1.34777, 2.050737], [7.113342, -1.512865, 2.03677], [4.258747, 7.002317, 2.041703], [8.449772, 5.574948, 3.943821], [5.701425, -0.103866, 3.975729], [0.012554, -0.038558, 4.23573], [5.697378, 5.634955, 3.929068], [2.893995, -0.06897, 3.938473], [5.894634, 0.980715, 14.227767], [5.293578, 4.926839, 14.146556], [1.934803, 0.50915, 14.308863], [4.170379, -1.356287, 14.540351], [9.302217, 5.485022, 14.198834], [5.050822, 6.942283, 12.324421], [7.294715, 5.233828, 12.290753], [3.911084, 0.667271, 12.333357], [6.133526, -1.008296, 12.303289], [-0.029925, 0.134546, 12.237629], [4.185895, -1.286399, 10.297844], [9.273212, 5.472761, 10.294231], [5.896372, 0.957891, 10.296805], [5.305772, 4.942427, 10.292411], [1.947913, 0.422241, 10.294237], [6.140428, -1.030024, 8.290786], [5.619182, 2.934718, 8.364726], [5.066709, 6.904806, 8.274431], [7.28967, 5.215856, 8.280421], [3.920912, 0.646157, 8.281692], [5.291677, 4.857543, 6.37483], [1.91959, 0.423669, 6.336422], [4.20183, -1.348391, 6.077573], [9.328338, 5.447754, 6.389804], [5.90996, 0.971017, 6.375484], [4.33454, 4.048038, 15.91723]]}}, {"cell": "Σ5(100) twist boundary with one B", "site": "interstitial, 6 neighbours at 2.12–2.21 Å and the next at 3.61", "energy_from_the_grain_eV": -0.513, "k_mesh": [6, 6, 3], "energy_eV": -54191.771869463984, "stress_GPa": [[-0.6208, -0.0, 0.0], [-0.0, -0.6208, 0.0], [0.0, 0.0, -0.4616]], "total_site_moment_bohr_magnetons": 0.0, "start_made_by": "relaxation in the learned potential PET-OMat", "start_angstrom": {"symbols": ["Al", "Al", "Al", "Al", "Al", "Al", "Al", "Al", "Al", "Al", "Al", "Al", "Al", "Al", "Al", "Al", "Al", "Al", "Al", "Al", "Al", "Al", "Al", "Al", "Al", "Al", "Al", "Al", "Al", "Al", "Al", "Al", "Al", "Al", "Al", "Al", "Al", "Al", "Al", "Al", "Al", "Al", "Al", "Al", "Al", "Al", "Al", "Al", "Al", "Al", "Al", "Al", "Al", "Al", "Al", "Al", "Al", "Al", "Al", "Al", "Al", "Al", "Al", "Al", "Al", "Al", "Al", "Al", "Al", "Al", "Al", "Al", "Al", "Al", "Al", "Al", "Al", "Al", "Al", "Al", "Al", "Al", "Al", "Al", "Al", "Al", "Al", "Al", "Al", "Al", "Al", "Al", "Al", "Al", "Al", "Al", "Al", "Al", "Al", "Al", "B"], "cell": [[8.470856, -2.823619, 0.0], [2.823619, 8.470856, 0.0], [0.0, 0.0, 20.58118]], "positions": [[8.508417, 2.835454, 16.65184], [2.766499, 2.842744, 16.65184], [2.810194, 5.615377, 16.65184], [8.461076, -2.808139, 16.347442], [8.464722, 0.06282, 16.65184], [9.893599, 4.25787, 18.557414], [4.232611, 4.230195, 18.557414], [7.042305, 1.448003, 18.557414], [1.381316, 1.420327, 18.557414], [9.872886, 1.427289, 18.656155], [8.461076, -2.808139, -0.021836], [8.445349, 0.017296, 0.001106], [8.462893, 2.854826, 0.001106], [2.812023, 2.823371, 0.001106], [2.829567, 5.660901, 0.001106], [1.355433, 1.369877, 1.989528], [9.872886, 1.427289, 1.947948], [9.919482, 4.30832, 1.989528], [4.283061, 4.204312, 1.989528], [6.991855, 1.473886, 1.989528], [2.840099, 2.706955, 3.972129], [2.945983, 5.688976, 3.972129], [5.637458, 2.839099, 4.238897], [8.328933, -0.01078, 3.972129], [8.434818, 2.971243, 3.972129], [3.124404, 6.544204, 14.226105], [8.150512, -0.866007, 14.226105], [7.57959, 3.149664, 14.226105], [9.872886, 1.427289, 14.52116], [3.695326, 2.528534, 14.226105], [7.92114, 1.157151, 12.317902], [1.672168, 2.299163, 12.317902], [9.602748, 3.379035, 12.317902], [3.353775, 4.521046, 12.317902], [5.637458, 2.839099, 12.234235], [9.872886, 1.427289, 10.307562], [3.645857, 2.537378, 10.31], [3.11556, 6.494736, 10.31], [8.159355, -0.816538, 10.31], [7.629058, 3.14082, 10.31], [3.369824, 4.529569, 8.307865], [8.461076, -2.808139, 8.382107], [7.905092, 1.148629, 8.307865], [1.68069, 2.283114, 8.307865], [9.594225, 3.395083, 8.307865], [8.150489, -0.919644, 6.421999], [7.525953, 3.149687, 6.421999], [9.872886, 1.427289, 6.29893], [3.748963, 2.528511, 6.421999], [3.124427, 6.597841, 6.421999], [2.858568, 0.01804, 16.64394], [8.416347, 5.660158, 16.64394], [5.640017, -0.029249, 16.64394], [5.637458, 2.839099, 16.347442], [5.634898, 5.707447, 16.64394], [4.25517, 1.446556, 18.547145], [7.068533, -1.425851, 18.547145], [4.206382, 7.104049, 18.547145], [7.019744, 4.231642, 18.547145], [4.225648, -1.396329, 18.621532], [5.637458, 2.839099, -0.021836], [5.613277, 5.66515, -0.035703], [2.816271, 0.039661, -0.035703], [8.458645, 5.638537, -0.035703], [5.661638, 0.013047, -0.035703], [7.060409, 4.253808, 1.968457], [4.225648, -1.396329, 1.884566], [4.214505, 1.42439, 1.968457], [7.046367, -1.385186, 1.968457], [4.228548, 7.063384, 1.968457], [8.473009, 5.741828, 3.896201], [5.558347, 0.027413, 3.896201], [-0.00978, 0.01548, 4.238897], [5.716568, 5.650785, 3.896201], [2.801906, -0.06363, 3.896201], [5.945613, 0.900658, 14.222204], [5.329302, 4.77754, 14.222204], [1.928661, 0.323636, 14.222204], [4.225648, -1.396329, 14.519383], [9.346253, 5.354562, 14.222204], [5.098867, 6.80375, 12.318639], [7.320044, 5.124128, 12.318639], [3.954871, 0.554071, 12.318639], [6.176047, -1.125552, 12.318639], [-0.00978, 0.01548, 12.234235], [4.225648, -1.396329, 10.311086], [9.29704, 5.372103, 10.304859], [5.928072, 0.851444, 10.304859], [5.346844, 4.826754, 10.304859], [1.977875, 0.306094, 10.304859], [6.168683, -1.130669, 8.284582], [5.637458, 2.839099, 8.382107], [5.106231, 6.808867, 8.284582], [7.314927, 5.131492, 8.284582], [3.959988, 0.546707, 8.284582], [5.302023, 4.811964, 6.347195], [1.963085, 0.350915, 6.347195], [4.225648, -1.396329, 6.036447], [9.311829, 5.327283, 6.347195], [5.972892, 0.866234, 6.347195], [9.872886, 1.427289, 4.110462]]}, "relaxed_by_dft_angstrom": {"symbols": ["Al", "Al", "Al", "Al", "Al", "Al", "Al", "Al", "Al", "Al", "Al", "Al", "Al", "Al", "Al", "Al", "Al", "Al", "Al", "Al", "Al", "Al", "Al", "Al", "Al", "Al", "Al", "Al", "Al", "Al", "Al", "Al", "Al", "Al", "Al", "Al", "Al", "Al", "Al", "Al", "Al", "Al", "Al", "Al", "Al", "Al", "Al", "Al", "Al", "Al", "Al", "Al", "Al", "Al", "Al", "Al", "Al", "Al", "Al", "Al", "Al", "Al", "Al", "Al", "Al", "Al", "Al", "Al", "Al", "Al", "Al", "Al", "Al", "Al", "Al", "Al", "Al", "Al", "Al", "Al", "Al", "Al", "Al", "Al", "Al", "Al", "Al", "Al", "Al", "Al", "Al", "Al", "Al", "Al", "Al", "Al", "Al", "Al", "Al", "Al", "B"], "cell": [[8.470856, -2.823619, 0.0], [2.823619, 8.470856, 0.0], [0.0, 0.0, 20.58118]], "positions": [[8.508356, 2.837173, 16.647592], [2.76656, 2.841025, 16.647592], [2.811913, 5.615438, 16.647592], [8.461076, -2.808139, 16.349659], [8.463002, 0.062759, 16.647592], [9.896858, 4.257789, 18.550466], [4.23253, 4.226936, 18.550466], [7.042386, 1.451261, 18.550466], [1.378058, 1.420408, 18.550466], [9.872886, 1.427289, 18.653378], [8.461076, -2.808139, -0.025661], [8.44331, 0.018111, -0.001573], [8.463707, 2.856865, -0.001573], [2.811208, 2.821332, -0.001573], [2.831606, 5.660087, -0.001573], [1.357893, 1.372684, 1.982412], [9.872886, 1.427289, 1.949024], [9.917022, 4.305514, 1.982412], [4.280254, 4.206772, 1.982412], [6.994661, 1.471426, 1.982412], [2.849625, 2.710116, 3.943585], [2.942822, 5.698504, 3.943585], [5.637458, 2.839099, 4.237424], [8.332093, -0.020306, 3.943585], [8.42529, 2.968082, 3.943585], [3.125112, 6.544486, 14.224127], [8.149803, -0.866288, 14.224127], [7.579308, 3.150372, 14.224127], [9.872886, 1.427289, 14.524649], [3.695607, 2.527826, 14.224127], [7.923699, 1.157301, 12.31757], [1.672018, 2.301722, 12.31757], [9.602897, 3.376476, 12.31757], [3.351216, 4.520897, 12.31757], [5.637458, 2.839099, 12.23722], [9.872886, 1.427289, 10.304468], [3.646482, 2.539216, 10.310592], [3.113722, 6.49536, 10.310592], [8.161193, -0.817163, 10.310592], [7.628434, 3.138982, 10.310592], [3.367961, 4.525816, 8.305089], [8.461076, -2.808139, 8.381274], [7.906954, 1.152382, 8.305089], [1.676937, 2.284977, 8.305089], [9.597978, 3.393221, 8.305089], [8.139254, -0.919221, 6.409575], [7.526375, 3.160921, 6.409575], [9.872886, 1.427289, 6.288817], [3.74854, 2.517276, 6.409575], [3.135662, 6.597419, 6.409575], [2.857906, 0.021124, 16.647493], [8.417009, 5.657074, 16.647493], [5.643101, -0.028587, 16.647493], [5.637458, 2.839099, 16.349659], [5.631814, 5.706785, 16.647493], [4.253375, 1.44605, 18.548917], [7.068027, -1.424056, 18.548917], [4.206888, 7.102254, 18.548917], [7.02154, 4.232148, 18.548917], [4.225648, -1.396329, 18.627837], [5.637458, 2.839099, -0.025661], [5.611144, 5.66524, -0.026114], [2.816361, 0.041794, -0.026114], [8.458554, 5.636404, -0.026114], [5.663771, 0.012958, -0.026114], [7.041362, 4.249096, 1.975161], [4.225648, -1.396329, 1.896378], [4.233553, 1.429102, 1.975161], [7.051079, -1.404234, 1.975161], [4.223836, 7.082432, 1.975161], [8.461406, 5.723247, 3.90355], [5.576928, 0.01581, 3.90355], [-0.00978, 0.01548, 4.237424], [5.697988, 5.662388, 3.90355], [2.813509, -0.04505, 3.90355], [5.949334, 0.900348, 14.223978], [5.325581, 4.777849, 14.223978], [1.928971, 0.327357, 14.223978], [4.225648, -1.396329, 14.529224], [9.345945, 5.350841, 14.223978], [5.099713, 6.804112, 12.321894], [7.319682, 5.124973, 12.321894], [3.955233, 0.553225, 12.321894], [6.175202, -1.125914, 12.321894], [-0.00978, 0.01548, 12.23722], [4.225648, -1.396329, 10.308802], [9.296695, 5.369476, 10.309342], [5.930699, 0.851099, 10.309342], [5.344216, 4.827099, 10.309342], [1.97822, 0.308722, 10.309342], [6.171389, -1.130614, 8.28511], [5.637458, 2.839099, 8.381274], [5.103527, 6.808812, 8.28511], [7.314982, 5.128786, 8.28511], [3.959933, 0.549411, 8.28511], [5.294779, 4.808172, 6.356628], [1.959293, 0.358159, 6.356628], [4.225648, -1.396329, 6.049241], [9.315622, 5.320039, 6.356628], [5.980136, 0.870026, 6.356628], [9.872886, 1.427289, 4.157316]]}}, {"cell": "Σ5(100) twist boundary with one B", "site": "in place of one Al, 0.7 Å from site 1, with like sites only 2.62 Å apart, 9 neighbours at 2.30–2.65 Å and the next at 3.53", "energy_from_the_grain_eV": -0.223, "k_mesh": [6, 6, 3], "energy_eV": -53651.07257528038, "stress_GPa": [[0.7327, 0.0123, -0.5706], [0.0123, 0.7501, 0.1805], [-0.5706, 0.1805, 0.5767]], "total_site_moment_bohr_magnetons": 0.0, "start_made_by": "relaxation in the learned potential PET-OMat", "start_angstrom": {"symbols": ["Al", "Al", "Al", "Al", "Al", "Al", "Al", "Al", "Al", "Al", "Al", "Al", "Al", "Al", "Al", "Al", "Al", "Al", "Al", "Al", "Al", "Al", "Al", "Al", "Al", "Al", "Al", "Al", "Al", "Al", "Al", "Al", "Al", "Al", "Al", "Al", "Al", "Al", "Al", "Al", "Al", "Al", "Al", "Al", "Al", "Al", "B", "Al", "Al", "Al", "Al", "Al", "Al", "Al", "Al", "Al", "Al", "Al", "Al", "Al", "Al", "Al", "Al", "Al", "Al", "Al", "Al", "Al", "Al", "Al", "Al", "Al", "Al", "Al", "Al", "Al", "Al", "Al", "Al", "Al", "Al", "Al", "Al", "Al", "Al", "Al", "Al", "Al", "Al", "Al", "Al", "Al", "Al", "Al", "Al", "Al", "Al", "Al", "Al", "Al"], "cell": [[8.470856, -2.823619, 0.0], [2.823619, 8.470856, 0.0], [0.0, 0.0, 20.58118]], "positions": [[8.402276, 2.876548, 16.688024], [2.677163, 2.875769, 16.646915], [2.667765, 5.675554, 16.694995], [8.421879, -2.764164, 16.383502], [8.317098, 0.106543, 16.616523], [9.753133, 4.327099, 18.600064], [4.100118, 4.284611, 18.580393], [6.899454, 1.502656, 18.590566], [1.241759, 1.476663, 18.574932], [9.722544, 1.459717, 18.660136], [8.297727, -2.750672, 0.039173], [8.280124, 0.063564, 0.024164], [8.287806, 2.917754, 0.027875], [2.636052, 2.891455, 0.044978], [2.647477, 5.717233, 0.015079], [1.205929, 1.498037, 2.06646], [9.655063, 1.501688, 2.011118], [9.660244, 4.316545, 2.058355], [4.013653, 4.326788, 2.050118], [6.877528, 1.526022, 2.037665], [2.580657, 2.886308, 4.050114], [2.490803, 5.713442, 3.968377], [5.400599, 2.894448, 3.964597], [8.265369, 0.209857, 4.019284], [8.184039, 3.009577, 4.457322], [3.278047, 6.482594, 14.272864], [8.308573, -0.923369, 14.198606], [7.682845, 3.092677, 14.200654], [9.941601, 1.42619, 14.508418], [3.789821, 2.485113, 14.255937], [8.071902, 1.086301, 12.302536], [1.830963, 2.241011, 12.273298], [9.765413, 3.334385, 12.333507], [3.506483, 4.466579, 12.312698], [5.769341, 2.753133, 12.226094], [10.071829, 1.384722, 10.282504], [3.826119, 2.473701, 10.258613], [3.302211, 6.443628, 10.293965], [8.351786, -0.90519, 10.256966], [7.805893, 3.061063, 10.364463], [3.620002, 4.472098, 8.204272], [8.586986, -2.909914, 8.283918], [8.098123, 1.138819, 8.315083], [1.881882, 2.296789, 8.24489], [9.799782, 3.307022, 8.311909], [8.320483, -0.92505, 6.385747], [8.072462, 3.027725, 6.801401], [9.865706, 1.53006, 6.175525], [3.989915, 2.503145, 6.314307], [3.417742, 6.429169, 6.292472], [2.754999, 0.051677, 16.685166], [8.322086, 5.69995, 16.641348], [5.493242, 0.027742, 16.697163], [5.598968, 2.880978, 16.375808], [5.491748, 5.753339, 16.618454], [4.10734, 1.499156, 18.606989], [6.926758, -1.363404, 18.58066], [4.072704, 7.150806, 18.591969], [6.887914, 4.301019, 18.57112], [4.076322, -1.364057, 18.663289], [5.47256, 2.913501, 0.02104], [5.454963, 5.715862, 0.036703], [2.639415, 0.083228, 0.025922], [8.301779, 5.719288, 0.024581], [5.485786, 0.073253, 0.038988], [6.85734, 4.316634, 2.068424], [4.030376, -1.359701, 1.990394], [4.046356, 1.487503, 2.010705], [6.888222, -1.3383, 2.07095], [4.007567, 7.149228, 2.041468], [8.230862, 5.750188, 3.974756], [5.436357, 0.044952, 4.003463], [-0.135378, 0.118764, 4.193252], [5.326634, 5.770893, 4.086902], [2.689688, 0.041824, 3.925314], [6.087838, 0.833073, 14.265339], [5.482769, 4.725664, 14.195421], [2.040652, 0.273514, 14.191059], [4.293262, -1.392176, 14.511318], [9.447696, 5.311192, 14.255997], [5.243797, 6.752579, 12.29144], [7.47639, 5.079543, 12.301653], [4.098959, 0.511149, 12.302414], [6.328658, -1.174637, 12.310838], [0.137784, -0.052379, 12.221815], [4.386236, -1.448423, 10.289112], [9.47417, 5.321469, 10.285401], [6.112788, 0.761305, 10.265539], [5.515259, 4.738443, 10.289393], [2.147279, 0.242662, 10.211164], [6.347567, -1.204375, 8.189585], [5.877109, 2.761904, 8.351144], [5.310872, 6.660875, 8.240668], [7.567444, 4.966807, 8.348544], [4.19938, 0.504726, 8.208844], [6.220805, 4.338841, 6.148994], [2.098221, 0.288143, 6.413343], [4.378436, -1.434026, 6.181626], [9.370944, 4.99613, 6.239432], [6.579194, 1.318768, 6.088549]]}, "relaxed_by_dft_angstrom": {"symbols": ["Al", "Al", "Al", "Al", "Al", "Al", "Al", "Al", "Al", "Al", "Al", "Al", "Al", "Al", "Al", "Al", "Al", "Al", "Al", "Al", "Al", "Al", "Al", "Al", "Al", "Al", "Al", "Al", "Al", "Al", "Al", "Al", "Al", "Al", "Al", "Al", "Al", "Al", "Al", "Al", "Al", "Al", "Al", "Al", "Al", "Al", "B", "Al", "Al", "Al", "Al", "Al", "Al", "Al", "Al", "Al", "Al", "Al", "Al", "Al", "Al", "Al", "Al", "Al", "Al", "Al", "Al", "Al", "Al", "Al", "Al", "Al", "Al", "Al", "Al", "Al", "Al", "Al", "Al", "Al", "Al", "Al", "Al", "Al", "Al", "Al", "Al", "Al", "Al", "Al", "Al", "Al", "Al", "Al", "Al", "Al", "Al", "Al", "Al", "Al"], "cell": [[8.470856, -2.823619, 0.0], [2.823619, 8.470856, 0.0], [0.0, 0.0, 20.58118]], "positions": [[8.39333, 2.875269, 16.694729], [2.673564, 2.869932, 16.649358], [2.673636, 5.670238, 16.686643], [8.397578, -2.767755, 16.38447], [8.318897, 0.107491, 16.622286], [9.753724, 4.325965, 18.59383], [4.097274, 4.281578, 18.580612], [6.894979, 1.497278, 18.592611], [1.23756, 1.472349, 18.577601], [9.726452, 1.463243, 18.661111], [8.292288, -2.751934, 0.03895], [8.276726, 0.068617, 0.027938], [8.292987, 2.920315, 0.029118], [2.640479, 2.887906, 0.037114], [2.650051, 5.717841, 0.024405], [1.20345, 1.497064, 2.058309], [9.663134, 1.501145, 2.004098], [9.673923, 4.314895, 2.07051], [4.02654, 4.318497, 2.048686], [6.878274, 1.523856, 2.040999], [2.597924, 2.880166, 4.031516], [2.507396, 5.699417, 3.969189], [5.408091, 2.888536, 4.002585], [8.265304, 0.204332, 4.009577], [8.191622, 3.002421, 4.428089], [3.281551, 6.493428, 14.267341], [8.307683, -0.920833, 14.2046], [7.694539, 3.097415, 14.2048], [9.96092, 1.410634, 14.509842], [3.794518, 2.480019, 14.256186], [8.077574, 1.085399, 12.309275], [1.832827, 2.243068, 12.277026], [9.767792, 3.334449, 12.333683], [3.50614, 4.467505, 12.316734], [5.769898, 2.761045, 12.237881], [10.06349, 1.379599, 10.282809], [3.824967, 2.482175, 10.258018], [3.295501, 6.440667, 10.284368], [8.339374, -0.896708, 10.259007], [7.80532, 3.069069, 10.364761], [3.59702, 4.474781, 8.199939], [8.590966, -2.900835, 8.290652], [8.092653, 1.126975, 8.317876], [1.872521, 2.291118, 8.244536], [9.792615, 3.301629, 8.315782], [8.311143, -0.929108, 6.379967], [8.04223, 3.035171, 6.841346], [9.87748, 1.499941, 6.144196], [3.974896, 2.508308, 6.315659], [3.41243, 6.446195, 6.299768], [2.746566, 0.053628, 16.684866], [8.320307, 5.696501, 16.63825], [5.496798, 0.023776, 16.692399], [5.573721, 2.88149, 16.378], [5.491625, 5.759245, 16.62487], [4.109005, 1.495663, 18.60369], [6.925453, -1.366328, 18.580104], [4.066604, 7.14657, 18.593526], [6.884107, 4.297195, 18.571596], [4.080223, -1.364056, 18.66427], [5.475305, 2.909469, 0.025104], [5.454497, 5.713889, 0.031281], [2.642652, 0.084111, 0.027009], [8.303264, 5.70778, 0.031531], [5.492658, 0.068071, 0.035215], [6.857646, 4.308225, 2.069979], [4.036246, -1.363362, 1.984381], [4.061997, 1.486366, 2.008877], [6.886773, -1.344983, 2.073726], [4.009575, 7.151407, 2.041521], [8.227521, 5.737774, 3.975772], [5.441958, 0.040225, 4.004747], [-0.137794, 0.107645, 4.214537], [5.334255, 5.775979, 4.074925], [2.691269, 0.055566, 3.907975], [6.09317, 0.837841, 14.264874], [5.476122, 4.729418, 14.203567], [2.052441, 0.276467, 14.184877], [4.305594, -1.405116, 14.512218], [9.451077, 5.315188, 14.249952], [5.246807, 6.751117, 12.287837], [7.473118, 5.083503, 12.308614], [4.103696, 0.50842, 12.300357], [6.32931, -1.174938, 12.313186], [0.142507, -0.047466, 12.217487], [4.391689, -1.447672, 10.278099], [9.468469, 5.317244, 10.287987], [6.112323, 0.77789, 10.274058], [5.513452, 4.747399, 10.288567], [2.150294, 0.248617, 10.217394], [6.344998, -1.198674, 8.194623], [5.872202, 2.776851, 8.349026], [5.30345, 6.678205, 8.238096], [7.550975, 4.994708, 8.34394], [4.19464, 0.507885, 8.212225], [6.224407, 4.350084, 6.133211], [2.109963, 0.292282, 6.406261], [4.373827, -1.440729, 6.154448], [9.38023, 5.017156, 6.256756], [6.572063, 1.313248, 6.088641]]}}, {"cell": "Σ5(100) twist boundary with one B", "site": "interstitial, with like sites only 2.83 Å apart, 6 neighbours at 2.12–2.14 Å and the next at 3.48", "energy_from_the_grain_eV": -0.146, "k_mesh": [6, 6, 3], "energy_eV": -54191.397903345365, "stress_GPa": [[-0.6455, -0.0075, -0.0], [-0.0075, -0.6028, -0.0], [-0.0, -0.0, -0.604]], "total_site_moment_bohr_magnetons": 0.0, "start_made_by": "relaxation in the learned potential PET-OMat", "start_angstrom": {"symbols": ["Al", "Al", "Al", "Al", "Al", "Al", "Al", "Al", "Al", "Al", "Al", "Al", "Al", "Al", "Al", "Al", "Al", "Al", "Al", "Al", "Al", "Al", "Al", "Al", "Al", "Al", "Al", "Al", "Al", "Al", "Al", "Al", "Al", "Al", "Al", "Al", "Al", "Al", "Al", "Al", "Al", "Al", "Al", "Al", "Al", "Al", "Al", "Al", "Al", "Al", "Al", "Al", "Al", "Al", "Al", "Al", "Al", "Al", "Al", "Al", "Al", "Al", "Al", "Al", "Al", "Al", "Al", "Al", "Al", "Al", "Al", "Al", "Al", "Al", "Al", "Al", "Al", "Al", "Al", "Al", "Al", "Al", "Al", "Al", "Al", "Al", "Al", "Al", "Al", "Al", "Al", "Al", "Al", "Al", "Al", "Al", "Al", "Al", "Al", "Al", "B"], "cell": [[8.470856, -2.823619, 0.0], [2.823619, 8.470856, 0.0], [0.0, 0.0, 20.58118]], "positions": [[8.516471, 2.8548, 16.664835], [2.784889, 2.86102, 16.684995], [2.81906, 5.632863, 16.684296], [8.471423, -2.80782, 16.382512], [8.475228, 0.070483, 16.664442], [9.903455, 4.283536, 18.578349], [4.252806, 4.245942, 18.58045], [7.048586, 1.46723, 18.570742], [1.387248, 1.432533, 18.578332], [9.878276, 1.445912, 18.663669], [8.468769, -2.791526, 0.005211], [8.450185, 0.031779, 0.005211], [8.468062, 2.876825, 0.005211], [2.825955, 2.837374, 0.005211], [2.844579, 5.682614, 0.005211], [1.387248, 1.432533, 2.01327], [9.878276, 1.445912, 1.927933], [9.903455, 4.283536, 2.013253], [4.252806, 4.245942, 2.011152], [7.048586, 1.46723, 2.02086], [2.784889, 2.86102, 3.906606], [2.81906, 5.632863, 3.907304], [5.653784, 2.848317, 4.21913], [8.475228, 0.070483, 3.927159], [8.516471, 2.8548, 3.926765], [3.132175, 6.527104, 14.251361], [8.150403, -0.885476, 14.245355], [7.576724, 3.162714, 14.240294], [9.899359, 1.425275, 14.554289], [3.693608, 2.517855, 14.261403], [7.976201, 1.164308, 12.428785], [1.712273, 2.266248, 12.348662], [9.624936, 3.429962, 12.347243], [3.33572, 4.52306, 12.3513], [5.580648, 2.859974, 12.272225], [9.985695, 1.464205, 10.295801], [3.643761, 2.53472, 10.295801], [3.105448, 6.545143, 10.295801], [8.173054, -0.921353, 10.295801], [7.5558, 3.277852, 10.295801], [3.33572, 4.52306, 8.240302], [8.462982, -2.802793, 8.337382], [7.976201, 1.164308, 8.162816], [1.712273, 2.266248, 8.24294], [9.624936, 3.429962, 8.244359], [8.150403, -0.885476, 6.346245], [7.576724, 3.162714, 6.351307], [9.899359, 1.425275, 6.037312], [3.693608, 2.517855, 6.330198], [3.132175, 6.527104, 6.340239], [2.872175, 0.040997, 16.661163], [8.420444, 5.683479, 16.678095], [5.650642, -0.015942, 16.661475], [5.653784, 2.848317, 16.372472], [5.645033, 5.726653, 16.670134], [4.26578, 1.456995, 18.574469], [7.072181, -1.401972, 18.575443], [4.223365, 7.122213, 18.575044], [7.033304, 4.253312, 18.575258], [4.232761, -1.374007, 18.65803], [5.650469, 2.853546, 0.005211], [5.629355, 5.682582, 0.005211], [2.824242, 0.055584, 0.005211], [8.467426, 5.663131, 0.005211], [5.668844, 0.033141, 0.005211], [7.033304, 4.253312, 2.016343], [4.232761, -1.374007, 1.933572], [4.26578, 1.456995, 2.017133], [7.072181, -1.401972, 2.016158], [4.223365, 7.122213, 2.016558], [8.420444, 5.683479, 3.913506], [5.650642, -0.015942, 3.930125], [0.000567, 0.015799, 4.20909], [5.645033, 5.726653, 3.921466], [2.872175, 0.040997, 3.930437], [5.938499, 0.900849, 14.226599], [5.337086, 4.789559, 14.249349], [1.912891, 0.300372, 14.242871], [4.226865, -1.380977, 14.540755], [9.345026, 5.351381, 14.263253], [5.087717, 6.797591, 12.316001], [7.304281, 5.11747, 12.33678], [3.945399, 0.541675, 12.336467], [6.150205, -1.165398, 12.351994], [-0.007874, 0.020826, 12.25422], [4.20341, -1.455627, 10.295801], [9.299818, 5.369907, 10.295801], [5.779124, 0.800514, 10.295801], [5.267665, 4.813086, 10.295801], [1.995907, 0.312564, 10.295801], [6.150205, -1.165398, 8.239608], [5.580648, 2.859974, 8.319377], [5.087717, 6.797591, 8.275601], [7.304281, 5.11747, 8.254821], [3.945399, 0.541675, 8.255135], [5.337086, 4.789559, 6.342251], [1.912891, 0.300372, 6.34873], [4.226865, -1.380977, 6.050847], [9.345026, 5.351381, 6.328348], [5.938499, 0.900849, 6.365002], [7.872462, 1.189142, 10.295801]]}, "relaxed_by_dft_angstrom": {"symbols": ["Al", "Al", "Al", "Al", "Al", "Al", "Al", "Al", "Al", "Al", "Al", "Al", "Al", "Al", "Al", "Al", "Al", "Al", "Al", "Al", "Al", "Al", "Al", "Al", "Al", "Al", "Al", "Al", "Al", "Al", "Al", "Al", "Al", "Al", "Al", "Al", "Al", "Al", "Al", "Al", "Al", "Al", "Al", "Al", "Al", "Al", "Al", "Al", "Al", "Al", "Al", "Al", "Al", "Al", "Al", "Al", "Al", "Al", "Al", "Al", "Al", "Al", "Al", "Al", "Al", "Al", "Al", "Al", "Al", "Al", "Al", "Al", "Al", "Al", "Al", "Al", "Al", "Al", "Al", "Al", "Al", "Al", "Al", "Al", "Al", "Al", "Al", "Al", "Al", "Al", "Al", "Al", "Al", "Al", "Al", "Al", "Al", "Al", "Al", "Al", "B"], "cell": [[8.470856, -2.823619, 0.0], [2.823619, 8.470856, 0.0], [0.0, 0.0, 20.58118]], "positions": [[8.513412, 2.85971, 16.661681], [2.778383, 2.855145, 16.681003], [2.820318, 5.630208, 16.678147], [8.469905, -2.799006, 16.376222], [8.469149, 0.076766, 16.662359], [9.905238, 4.280844, 18.576457], [4.251931, 4.242962, 18.578096], [7.048438, 1.469377, 18.572107], [1.385369, 1.431328, 18.575293], [9.878726, 1.444936, 18.660586], [8.470652, -2.791179, 0.005211], [8.449857, 0.033338, 0.005211], [8.471223, 2.875378, 0.005211], [2.823911, 2.835992, 0.005211], [2.846199, 5.680288, 0.005211], [1.385369, 1.431328, 2.016308], [9.878726, 1.444936, 1.931016], [9.905238, 4.280844, 2.015144], [4.251931, 4.242962, 2.013505], [7.048438, 1.469377, 2.019495], [2.778383, 2.855145, 3.910599], [2.820318, 5.630208, 3.913455], [5.6471, 2.851691, 4.224591], [8.469149, 0.076766, 3.929242], [8.513412, 2.85971, 3.92992], [3.124375, 6.533072, 14.242745], [8.152066, -0.883434, 14.242885], [7.56918, 3.16529, 14.234569], [9.891148, 1.437849, 14.561154], [3.692733, 2.527145, 14.252116], [7.964293, 1.156566, 12.438881], [1.713628, 2.272256, 12.359161], [9.620124, 3.420431, 12.35096], [3.339184, 4.527625, 12.330004], [5.582382, 2.863435, 12.265321], [9.987422, 1.451985, 10.295801], [3.643636, 2.538058, 10.295801], [3.104118, 6.529156, 10.295801], [8.185654, -0.932248, 10.295801], [7.580553, 3.260289, 10.295801], [3.339184, 4.527625, 8.261597], [8.464544, -2.806977, 8.342509], [7.964293, 1.156566, 8.15272], [1.713628, 2.272256, 8.23244], [9.620124, 3.420431, 8.240641], [8.152066, -0.883434, 6.348717], [7.56918, 3.16529, 6.357033], [9.891148, 1.437849, 6.030447], [3.692733, 2.527145, 6.339486], [3.124375, 6.533072, 6.348857], [2.868581, 0.035642, 16.666412], [8.421413, 5.683954, 16.674504], [5.647325, -0.011487, 16.664619], [5.6471, 2.851691, 16.367011], [5.643008, 5.72093, 16.670728], [4.26514, 1.458623, 18.575394], [7.074335, -1.403911, 18.574097], [4.221149, 7.119317, 18.575878], [7.03455, 4.252495, 18.575342], [4.235925, -1.376903, 18.658876], [5.651039, 2.854407, 0.005211], [5.631137, 5.678468, 0.005211], [2.82354, 0.054719, 0.005211], [8.473223, 5.662005, 0.005211], [5.67072, 0.03369, 0.005211], [7.03455, 4.252495, 2.01626], [4.235925, -1.376903, 1.932725], [4.26514, 1.458623, 2.016208], [7.074335, -1.403911, 2.017505], [4.221149, 7.119317, 2.015724], [8.421413, 5.683954, 3.917098], [5.647325, -0.011487, 3.926983], [-0.000951, 0.024613, 4.21538], [5.643008, 5.72093, 3.920873], [2.868581, 0.035642, 3.925189], [5.93226, 0.897623, 14.223103], [5.328056, 4.787706, 14.242242], [1.918099, 0.309055, 14.242926], [4.225515, -1.386593, 14.539897], [9.341896, 5.350153, 14.253776], [5.091299, 6.800009, 12.321549], [7.303259, 5.122344, 12.328043], [3.948678, 0.538554, 12.329135], [6.149666, -1.169873, 12.356531], [-0.006312, 0.016642, 12.249092], [4.219993, -1.430356, 10.295801], [9.295564, 5.366949, 10.295801], [5.801908, 0.813013, 10.295801], [5.297263, 4.82713, 10.295801], [2.000479, 0.31627, 10.295801], [6.149666, -1.169873, 8.235071], [5.582382, 2.863435, 8.326281], [5.091299, 6.800009, 8.270052], [7.303259, 5.122344, 8.263558], [3.948678, 0.538554, 8.262466], [5.328056, 4.787706, 6.34936], [1.918099, 0.309055, 6.348675], [4.225515, -1.386593, 6.051704], [9.341896, 5.350153, 6.337826], [5.93226, 0.897623, 6.368498], [7.888196, 1.162738, 10.295801]]}}], "run_times": ["r²SCAN equation of state in the DFT code (1 atoms): 5 s on 16 vCPUs (AMD EPYC).", "vibrations with the learned potential PET-OMat (108 atoms): 67 s on 16 vCPUs (Intel Xeon).", "search for sites, and vibrations, with the learned potential PET-OMat, 4 runs (88 to 108 atoms): 126 to 253 s each on 16 vCPUs (AMD EPYC, Intel Xeon).", "r²SCAN relaxation, 17 runs (88 to 109 atoms): 35 to 2,288 s each on 16 vCPUs (AMD EPYC, Intel Xeon).", "search for the boundary's structure with the learned potential PET-OMat, 3 runs (88 to 100 atoms): 37 to 52 s each on 16 vCPUs (Intel Xeon)."]}